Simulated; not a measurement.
{"material": "Ni in Mo at 550 K", "family": "solutes at the grain boundaries of liners, plugs and other chip metals", "design": {"metal": "Mo", "solute": "Ni", "kelvin": 550}, "subject": "A solute's segregation to high-angle grain boundaries of a metal", "method": "The DFT code: r²SCAN with PAW at 420 eV and Gaussian smearing of 0.2 eV, extrapolated to none, with spin where the host is Co, and a starting spin on solutes that may keep one. One solute lies in a crystal of 96 to 128 atoms, or at one of three high-angle boundaries in a periodic bicrystal of 80 to 112. The learned potential PET-OMat (or PET-MAD, for Ti, and for O and F in Co, Mo and W) picks up to four sites at each, and DFT relaxes them. The boundaries' widths, the harmonic vibrations and the thermal expansion come from such a potential. White and Coghlan's isotherm combines the sites. Each energy is corrected, from DFT's stress, for the strain that the cell would release if the grain could swell or the boundary widen. The boundary's stiffness is the potential's.", "check_against_measurements": {"summary": "No usable free energy of one solute was found measured in any of these metals, so the checks are on others. On fourteen pairs in Cu, Ni, Al, Pt and Nb, the change between two solutes was 0.28 eV off, against 0.46 for predicting no change, and on ten in Fe it was 0.55 against 0.35, mostly since P and S were 1.1 and 0.7 eV too strong, with nearly every large change in the right direction. The measured values were about 0.6 of ours, so the error grows with the strength. Four pairs in hcp metals were checked, which is too few for a verdict. Ca and Y in Mg (−0.37 and −0.25 eV) were near the −0.32 and −0.27 that we derived from single boundaries' profiles (Mouhib 2024, whose own value from the peak is about −0.16, and Robson 2016). Co and Cr in Zr were too strong by 1.2 and 0.5 eV, against tracer diffusion's −0.07 and 0 (Corvalán Moya 2007), and the cause is unchecked. In an as-grown Ru film, which needn't be at equilibrium, one impurity that segregates in our calculation wasn't enriched at the boundaries (Wang and co-workers). Nothing checks the deepest site or the added volume, and the clean boundaries' energies, which the reports print, failed a check against hot metals, by threefold in W and Mo.", "properties": {"free energy of segregation to the boundaries": {"bar": "unchecked", "least_change_taken_as_resolved": "0.7 eV"}}, "failed": {"a clean boundary's energy": "an error in a change of 0.60 in the logarithm, against a bar of 0.30 and 0.50 for predicting no change"}}, "limits": "Three ordered boundaries stand for a polycrystal's. The sites fill independently, so solutes neither attract nor repel one another, beyond their own images 5 to 10 Å away. Whether the solute would dissolve or precipitate isn't tested. A site is set aside if the boundary rebuilds around it and stays so without the solute. In the small cell one grain can slide about 1 Å towards a solute. Such sites are kept, and their number is rough. A solute with no preference comes out near −0.05 eV, since the sites that are counted can make several monolayers. The boundaries in Ti, hcp Co and Au include twins or other boundaries of low energy, since some that are more general rebuild in the potential. r²SCAN in the DFT code gives hcp Co a fault of −75 mJ/m², against a measured 27 (Korner 1983), and magnetises Pd, which is held nonmagnetic here. The causes are unchecked. A solute with spin starts from one state in each cell, and no lower one is sought. In test cells of non-magnetic metals, of which only Cu's had a grain boundary, other starts lowered none by more than 0.13 eV, except Co in Au (0.7 eV). At the twist boundaries of Ti and hcp Co, the k-mesh lacks some of the cell's symmetry along its long axis, which the DFT code may warn of. The effect wasn't measured.", "values": [{"property": "volume that one dissolved atom adds", "value": -4.251, "unit": "Å³"}, {"property": "free energy of segregation to the boundaries", "value": -1.384, "unit": "eV"}, {"property": "segregation energy at the deepest site that was calculated", "value": -1.748, "unit": "eV"}], "free_energy_of_segregation_eV_by_kelvin": {"400": -1.439, "500": -1.402, "600": -1.365, "700": -1.329, "800": -1.293, "900": -1.258}, "report": "Mo is bcc here, with a = 3.151 Å and a bulk modulus of 271 GPa.\nIn the grain, Ni (in place of one Mo, 14 neighbours at 2.73–3.09 Å and the next at 4.45) changes the volume by -4.25 Å³, or -27% of one Mo atom's. The learned potential PET-OMat relaxed that cell, and r²SCAN relaxed it further.\nThe energy to move one Ni from the grain to each site, without vibrations, so that a negative one attracts it. The learned potential PET-OMat picked and first relaxed these sites, and r²SCAN in the DFT code relaxed them further wherever its forces asked for that. A site's number names a place in that clean boundary, and is the same for every solute in this metal. Its count can take in other sites that are nearly alike.\n  Σ3(111) tilt, clean 2.05 J/m² at 0 K:\n    -1.56 eV, counted as 11.6 sites/nm² (in place of one Mo, 0.2 Å from site 1, with like sites only 2.45 Å apart, 11 neighbours at 2.41–3.03 Å and the next at 4.06)\n    -1.48 eV, counted as 5.8 sites/nm² (interstitial, 11 neighbours at 2.26–2.90 Å and the next at 3.86)\n  Σ5(310) tilt, clean 1.83 J/m² at 0 K:\n    -0.77 eV, counted as 6.4 sites/nm² (interstitial, 9 neighbours at 2.31–2.90 Å and the next at 3.73)\n    -0.76 eV, counted as 12.7 sites/nm² (in place of one Mo, 0.3 Å from site 2, with like sites only 2.54 Å apart, 10 neighbours at 2.51–2.96 Å and the next at 3.28)\n    -0.45 eV, counted as 12.7 sites/nm² (in place of one Mo, 0.2 Å from site 3, 13 neighbours at 2.58–3.20 Å and the next at 4.17)\n  Σ5(210) tilt, clean 2.24 J/m² at 0 K:\n    -1.75 eV, counted as 4.5 sites/nm² (in place of one Mo, 0.2 Å from site 1, 12 neighbours at 2.45–3.24 Å and the next at 4.16)\n    -1.66 eV, counted as 4.5 sites/nm² (interstitial, 10 neighbours at 2.39–2.91 Å and the next at 3.94)\n    -1.20 eV, counted as 9.0 sites/nm² (in place of one Mo, 0.3 Å from site 3, 12 neighbours at 2.46–3.30 Å and the next at 3.95)\nTo the three boundaries together, at 550 K and a quarter of a monolayer, the free energy of segregation is -1.38 eV. It would be -1.56 without the vibrations and thermal expansion, which are the learned potential's, on the structures that it relaxed.", "cells": [{"cell": "clean grain", "k_mesh": [6, 6, 6], "energy_eV": -635852.1504372944, "stress_GPa": [[0.0661, 0.0, -0.0], [0.0, 0.0661, 0.0], [-0.0, 0.0, 0.0661]], "total_site_moment_bohr_magnetons": 0.0, "start_made_by": "the ideal lattice", "start_angstrom": {"symbols": ["Mo", "Mo", "Mo", "Mo", "Mo", "Mo", "Mo", "Mo", "Mo", "Mo", "Mo", "Mo", "Mo", "Mo", "Mo", "Mo", "Mo", "Mo", "Mo", "Mo", "Mo", "Mo", "Mo", "Mo", "Mo", "Mo", "Mo", "Mo", "Mo", "Mo", "Mo", "Mo", "Mo", "Mo", "Mo", "Mo", "Mo", "Mo", "Mo", "Mo", "Mo", "Mo", "Mo", "Mo", "Mo", "Mo", "Mo", "Mo", "Mo", "Mo", "Mo", "Mo", "Mo", "Mo", "Mo", "Mo", "Mo", "Mo", "Mo", "Mo", "Mo", "Mo", "Mo", "Mo", "Mo", "Mo", "Mo", "Mo", "Mo", "Mo", "Mo", "Mo", "Mo", "Mo", "Mo", "Mo", "Mo", "Mo", "Mo", "Mo", "Mo", "Mo", "Mo", "Mo", "Mo", "Mo", "Mo", "Mo", "Mo", "Mo", "Mo", "Mo", "Mo", "Mo", "Mo", "Mo", "Mo", "Mo", "Mo", "Mo", "Mo", "Mo", "Mo", "Mo", "Mo", "Mo", "Mo", "Mo", "Mo", "Mo", "Mo", "Mo", "Mo", "Mo", "Mo", "Mo", "Mo", "Mo", "Mo", "Mo", "Mo", "Mo", "Mo", "Mo", "Mo", "Mo", "Mo", "Mo"], "cell": [[12.6044, 0.0, 0.0], [0.0, 12.6044, 0.0], [0.0, 0.0, 12.6044]], "positions": [[0.0, 0.0, 0.0], [1.57555, 1.57555, 1.57555], [0.0, 0.0, 3.1511], [1.57555, 1.57555, 4.72665], [0.0, 0.0, 6.3022], [1.57555, 1.57555, 7.87775], [0.0, 0.0, 9.4533], [1.57555, 1.57555, 11.02885], [0.0, 3.1511, 0.0], [1.57555, 4.72665, 1.57555], [0.0, 3.1511, 3.1511], [1.57555, 4.72665, 4.72665], [0.0, 3.1511, 6.3022], [1.57555, 4.72665, 7.87775], [0.0, 3.1511, 9.4533], [1.57555, 4.72665, 11.02885], [0.0, 6.3022, 0.0], [1.57555, 7.87775, 1.57555], [0.0, 6.3022, 3.1511], [1.57555, 7.87775, 4.72665], [0.0, 6.3022, 6.3022], [1.57555, 7.87775, 7.87775], [0.0, 6.3022, 9.4533], [1.57555, 7.87775, 11.02885], [0.0, 9.4533, 0.0], [1.57555, 11.02885, 1.57555], [0.0, 9.4533, 3.1511], [1.57555, 11.02885, 4.72665], [0.0, 9.4533, 6.3022], [1.57555, 11.02885, 7.87775], [0.0, 9.4533, 9.4533], [1.57555, 11.02885, 11.02885], [3.1511, 0.0, 0.0], [4.72665, 1.57555, 1.57555], [3.1511, 0.0, 3.1511], [4.72665, 1.57555, 4.72665], [3.1511, 0.0, 6.3022], [4.72665, 1.57555, 7.87775], [3.1511, 0.0, 9.4533], [4.72665, 1.57555, 11.02885], [3.1511, 3.1511, 0.0], [4.72665, 4.72665, 1.57555], [3.1511, 3.1511, 3.1511], [4.72665, 4.72665, 4.72665], [3.1511, 3.1511, 6.3022], [4.72665, 4.72665, 7.87775], [3.1511, 3.1511, 9.4533], [4.72665, 4.72665, 11.02885], [3.1511, 6.3022, 0.0], [4.72665, 7.87775, 1.57555], [3.1511, 6.3022, 3.1511], [4.72665, 7.87775, 4.72665], [3.1511, 6.3022, 6.3022], [4.72665, 7.87775, 7.87775], [3.1511, 6.3022, 9.4533], [4.72665, 7.87775, 11.02885], [3.1511, 9.4533, 0.0], [4.72665, 11.02885, 1.57555], [3.1511, 9.4533, 3.1511], [4.72665, 11.02885, 4.72665], [3.1511, 9.4533, 6.3022], [4.72665, 11.02885, 7.87775], [3.1511, 9.4533, 9.4533], [4.72665, 11.02885, 11.02885], [6.3022, 0.0, 0.0], [7.87775, 1.57555, 1.57555], [6.3022, 0.0, 3.1511], [7.87775, 1.57555, 4.72665], [6.3022, 0.0, 6.3022], [7.87775, 1.57555, 7.87775], [6.3022, 0.0, 9.4533], [7.87775, 1.57555, 11.02885], [6.3022, 3.1511, 0.0], [7.87775, 4.72665, 1.57555], [6.3022, 3.1511, 3.1511], [7.87775, 4.72665, 4.72665], [6.3022, 3.1511, 6.3022], [7.87775, 4.72665, 7.87775], [6.3022, 3.1511, 9.4533], [7.87775, 4.72665, 11.02885], [6.3022, 6.3022, 0.0], [7.87775, 7.87775, 1.57555], [6.3022, 6.3022, 3.1511], [7.87775, 7.87775, 4.72665], [6.3022, 6.3022, 6.3022], [7.87775, 7.87775, 7.87775], [6.3022, 6.3022, 9.4533], [7.87775, 7.87775, 11.02885], [6.3022, 9.4533, 0.0], [7.87775, 11.02885, 1.57555], [6.3022, 9.4533, 3.1511], [7.87775, 11.02885, 4.72665], [6.3022, 9.4533, 6.3022], [7.87775, 11.02885, 7.87775], [6.3022, 9.4533, 9.4533], [7.87775, 11.02885, 11.02885], [9.4533, 0.0, 0.0], [11.02885, 1.57555, 1.57555], [9.4533, 0.0, 3.1511], [11.02885, 1.57555, 4.72665], [9.4533, 0.0, 6.3022], [11.02885, 1.57555, 7.87775], [9.4533, 0.0, 9.4533], [11.02885, 1.57555, 11.02885], [9.4533, 3.1511, 0.0], [11.02885, 4.72665, 1.57555], [9.4533, 3.1511, 3.1511], [11.02885, 4.72665, 4.72665], [9.4533, 3.1511, 6.3022], [11.02885, 4.72665, 7.87775], [9.4533, 3.1511, 9.4533], [11.02885, 4.72665, 11.02885], [9.4533, 6.3022, 0.0], [11.02885, 7.87775, 1.57555], [9.4533, 6.3022, 3.1511], [11.02885, 7.87775, 4.72665], [9.4533, 6.3022, 6.3022], [11.02885, 7.87775, 7.87775], [9.4533, 6.3022, 9.4533], [11.02885, 7.87775, 11.02885], [9.4533, 9.4533, 0.0], [11.02885, 11.02885, 1.57555], [9.4533, 9.4533, 3.1511], [11.02885, 11.02885, 4.72665], [9.4533, 9.4533, 6.3022], [11.02885, 11.02885, 7.87775], [9.4533, 9.4533, 9.4533], [11.02885, 11.02885, 11.02885]]}, "relaxed_by_dft_angstrom": {"symbols": ["Mo", "Mo", "Mo", "Mo", "Mo", "Mo", "Mo", "Mo", "Mo", "Mo", "Mo", "Mo", "Mo", "Mo", "Mo", "Mo", "Mo", "Mo", "Mo", "Mo", "Mo", "Mo", "Mo", "Mo", "Mo", "Mo", "Mo", "Mo", "Mo", "Mo", "Mo", "Mo", "Mo", "Mo", "Mo", "Mo", "Mo", "Mo", "Mo", "Mo", "Mo", "Mo", "Mo", "Mo", "Mo", "Mo", "Mo", "Mo", "Mo", "Mo", "Mo", "Mo", "Mo", "Mo", "Mo", "Mo", "Mo", "Mo", "Mo", "Mo", "Mo", "Mo", "Mo", "Mo", "Mo", "Mo", "Mo", "Mo", "Mo", "Mo", "Mo", "Mo", "Mo", "Mo", "Mo", "Mo", "Mo", "Mo", "Mo", "Mo", "Mo", "Mo", "Mo", "Mo", "Mo", "Mo", "Mo", "Mo", "Mo", "Mo", "Mo", "Mo", "Mo", "Mo", "Mo", "Mo", "Mo", "Mo", "Mo", "Mo", "Mo", "Mo", "Mo", "Mo", "Mo", "Mo", "Mo", "Mo", "Mo", "Mo", "Mo", "Mo", "Mo", "Mo", "Mo", "Mo", "Mo", "Mo", "Mo", "Mo", "Mo", "Mo", "Mo", "Mo", "Mo", "Mo", "Mo", "Mo"], "cell": [[12.6044, 0.0, 0.0], [0.0, 12.6044, 0.0], [0.0, 0.0, 12.6044]], "positions": [[0.0, 0.0, 0.0], [1.57555, 1.57555, 1.57555], [0.0, 0.0, 3.1511], [1.57555, 1.57555, 4.72665], [0.0, 0.0, 6.3022], [1.57555, 1.57555, 7.87775], [0.0, 0.0, 9.4533], [1.57555, 1.57555, 11.02885], [0.0, 3.1511, 0.0], [1.57555, 4.72665, 1.57555], [0.0, 3.1511, 3.1511], [1.57555, 4.72665, 4.72665], [0.0, 3.1511, 6.3022], [1.57555, 4.72665, 7.87775], [0.0, 3.1511, 9.4533], [1.57555, 4.72665, 11.02885], [0.0, 6.3022, 0.0], [1.57555, 7.87775, 1.57555], [0.0, 6.3022, 3.1511], [1.57555, 7.87775, 4.72665], [0.0, 6.3022, 6.3022], [1.57555, 7.87775, 7.87775], [0.0, 6.3022, 9.4533], [1.57555, 7.87775, 11.02885], [0.0, 9.4533, 0.0], [1.57555, 11.02885, 1.57555], [0.0, 9.4533, 3.1511], [1.57555, 11.02885, 4.72665], [0.0, 9.4533, 6.3022], [1.57555, 11.02885, 7.87775], [0.0, 9.4533, 9.4533], [1.57555, 11.02885, 11.02885], [3.1511, 0.0, 0.0], [4.72665, 1.57555, 1.57555], [3.1511, 0.0, 3.1511], [4.72665, 1.57555, 4.72665], [3.1511, 0.0, 6.3022], [4.72665, 1.57555, 7.87775], [3.1511, 0.0, 9.4533], [4.72665, 1.57555, 11.02885], [3.1511, 3.1511, 0.0], [4.72665, 4.72665, 1.57555], [3.1511, 3.1511, 3.1511], [4.72665, 4.72665, 4.72665], [3.1511, 3.1511, 6.3022], [4.72665, 4.72665, 7.87775], [3.1511, 3.1511, 9.4533], [4.72665, 4.72665, 11.02885], [3.1511, 6.3022, 0.0], [4.72665, 7.87775, 1.57555], [3.1511, 6.3022, 3.1511], [4.72665, 7.87775, 4.72665], [3.1511, 6.3022, 6.3022], [4.72665, 7.87775, 7.87775], [3.1511, 6.3022, 9.4533], [4.72665, 7.87775, 11.02885], [3.1511, 9.4533, 0.0], [4.72665, 11.02885, 1.57555], [3.1511, 9.4533, 3.1511], [4.72665, 11.02885, 4.72665], [3.1511, 9.4533, 6.3022], [4.72665, 11.02885, 7.87775], [3.1511, 9.4533, 9.4533], [4.72665, 11.02885, 11.02885], [6.3022, 0.0, 0.0], [7.87775, 1.57555, 1.57555], [6.3022, 0.0, 3.1511], [7.87775, 1.57555, 4.72665], [6.3022, 0.0, 6.3022], [7.87775, 1.57555, 7.87775], [6.3022, 0.0, 9.4533], [7.87775, 1.57555, 11.02885], [6.3022, 3.1511, 0.0], [7.87775, 4.72665, 1.57555], [6.3022, 3.1511, 3.1511], [7.87775, 4.72665, 4.72665], [6.3022, 3.1511, 6.3022], [7.87775, 4.72665, 7.87775], [6.3022, 3.1511, 9.4533], [7.87775, 4.72665, 11.02885], [6.3022, 6.3022, 0.0], [7.87775, 7.87775, 1.57555], [6.3022, 6.3022, 3.1511], [7.87775, 7.87775, 4.72665], [6.3022, 6.3022, 6.3022], [7.87775, 7.87775, 7.87775], [6.3022, 6.3022, 9.4533], [7.87775, 7.87775, 11.02885], [6.3022, 9.4533, 0.0], [7.87775, 11.02885, 1.57555], [6.3022, 9.4533, 3.1511], [7.87775, 11.02885, 4.72665], [6.3022, 9.4533, 6.3022], [7.87775, 11.02885, 7.87775], [6.3022, 9.4533, 9.4533], [7.87775, 11.02885, 11.02885], [9.4533, 0.0, 0.0], [11.02885, 1.57555, 1.57555], [9.4533, 0.0, 3.1511], [11.02885, 1.57555, 4.72665], [9.4533, 0.0, 6.3022], [11.02885, 1.57555, 7.87775], [9.4533, 0.0, 9.4533], [11.02885, 1.57555, 11.02885], [9.4533, 3.1511, 0.0], [11.02885, 4.72665, 1.57555], [9.4533, 3.1511, 3.1511], [11.02885, 4.72665, 4.72665], [9.4533, 3.1511, 6.3022], [11.02885, 4.72665, 7.87775], [9.4533, 3.1511, 9.4533], [11.02885, 4.72665, 11.02885], [9.4533, 6.3022, 0.0], [11.02885, 7.87775, 1.57555], [9.4533, 6.3022, 3.1511], [11.02885, 7.87775, 4.72665], [9.4533, 6.3022, 6.3022], [11.02885, 7.87775, 7.87775], [9.4533, 6.3022, 9.4533], [11.02885, 7.87775, 11.02885], [9.4533, 9.4533, 0.0], [11.02885, 11.02885, 1.57555], [9.4533, 9.4533, 3.1511], [11.02885, 11.02885, 4.72665], [9.4533, 9.4533, 6.3022], [11.02885, 11.02885, 7.87775], [9.4533, 9.4533, 9.4533], [11.02885, 11.02885, 11.02885]]}}, {"cell": "grain with one Ni", "site": "in place of one Mo, 14 neighbours at 2.73–3.09 Å and the next at 4.45", "energy_from_the_grain_eV": 0.0, "k_mesh": [6, 6, 6], "energy_eV": -636728.878167349, "stress_GPa": [[0.641, -0.0, -0.0], [-0.0, 0.641, -0.0], [-0.0, -0.0, 0.641]], "total_site_moment_bohr_magnetons": 0.0, "start_made_by": "relaxation in the learned potential PET-OMat", "start_angstrom": {"symbols": ["Ni", "Mo", "Mo", "Mo", "Mo", "Mo", "Mo", "Mo", "Mo", "Mo", "Mo", "Mo", "Mo", "Mo", "Mo", "Mo", "Mo", "Mo", "Mo", "Mo", "Mo", "Mo", "Mo", "Mo", "Mo", "Mo", "Mo", "Mo", "Mo", "Mo", "Mo", "Mo", "Mo", "Mo", "Mo", "Mo", "Mo", "Mo", "Mo", "Mo", "Mo", "Mo", "Mo", "Mo", "Mo", "Mo", "Mo", "Mo", "Mo", "Mo", "Mo", "Mo", "Mo", "Mo", "Mo", "Mo", "Mo", "Mo", "Mo", "Mo", "Mo", "Mo", "Mo", "Mo", "Mo", "Mo", "Mo", "Mo", "Mo", "Mo", "Mo", "Mo", "Mo", "Mo", "Mo", "Mo", "Mo", "Mo", "Mo", "Mo", "Mo", "Mo", "Mo", "Mo", "Mo", "Mo", "Mo", "Mo", "Mo", "Mo", "Mo", "Mo", "Mo", "Mo", "Mo", "Mo", "Mo", "Mo", "Mo", "Mo", "Mo", "Mo", "Mo", "Mo", "Mo", "Mo", "Mo", "Mo", "Mo", "Mo", "Mo", "Mo", "Mo", "Mo", "Mo", "Mo", "Mo", "Mo", "Mo", "Mo", "Mo", "Mo", "Mo", "Mo", "Mo", "Mo", "Mo", "Mo"], "cell": [[12.6044, 0.0, 0.0], [0.0, 12.6044, 0.0], [0.0, 0.0, 12.6044]], "positions": [[0.000457, 0.001355, 0.004553], [1.58021, 1.581108, 1.584305], [0.000457, 0.001355, 3.107823], [1.574125, 1.575023, 4.728559], [0.000457, 0.001355, 6.306753], [1.574125, 1.575023, 7.884947], [0.000457, 0.001355, 9.505682], [1.58021, 1.581108, 11.0292], [0.000457, 3.104626, 0.004553], [1.574125, 4.725361, 1.57822], [0.000457, 3.148669, 3.151867], [1.574493, 4.726309, 4.729506], [0.000457, 3.149211, 6.306753], [1.574493, 4.726309, 7.883999], [0.000457, 3.148669, 9.461639], [1.574125, 4.725361, 11.035285], [0.000457, 6.303555, 0.004553], [1.574125, 7.881749, 1.57822], [0.000457, 6.303555, 3.152408], [1.574493, 7.880802, 4.729506], [0.000457, 6.303555, 6.306753], [1.574493, 7.880802, 7.883999], [0.000457, 6.303555, 9.461097], [1.574125, 7.881749, 11.035285], [0.000457, 9.502485, 0.004553], [1.58021, 11.026003, 1.584305], [0.000457, 9.458442, 3.151867], [1.574125, 11.032088, 4.728559], [0.000457, 9.4579, 6.306753], [1.574125, 11.032088, 7.884947], [0.000457, 9.458442, 9.461639], [1.58021, 11.026003, 11.0292], [3.103728, 0.001355, 0.004553], [4.724463, 1.575023, 1.57822], [3.147771, 0.001355, 3.151867], [4.725411, 1.575391, 4.729506], [3.148313, 0.001355, 6.306753], [4.725411, 1.575391, 7.883999], [3.147771, 0.001355, 9.461639], [4.724463, 1.575023, 11.035285], [3.147771, 3.148669, 0.004553], [4.725411, 4.726309, 1.578589], [3.153767, 3.154665, 3.157863], [4.726571, 4.727469, 4.730666], [3.149747, 3.150645, 6.306753], [4.726571, 4.727469, 7.882839], [3.153767, 3.154665, 9.455643], [4.725411, 4.726309, 11.034917], [3.148313, 6.303555, 0.004553], [4.725411, 7.880802, 1.578589], [3.149747, 6.303555, 3.153843], [4.726571, 7.879642, 4.730666], [3.152904, 6.303555, 6.306753], [4.726571, 7.879642, 7.882839], [3.149747, 6.303555, 9.459663], [4.725411, 7.880802, 11.034917], [3.147771, 9.458442, 0.004553], [4.724463, 11.032088, 1.57822], [3.153767, 9.452445, 3.157863], [4.725411, 11.031719, 4.729506], [3.149747, 9.456466, 6.306753], [4.725411, 11.031719, 7.883999], [3.153767, 9.452445, 9.455643], [4.724463, 11.032088, 11.035285], [6.302657, 0.001355, 0.004553], [7.880851, 1.575023, 1.57822], [6.302657, 0.001355, 3.152408], [7.879904, 1.575391, 4.729506], [6.302657, 0.001355, 6.306753], [7.879904, 1.575391, 7.883999], [6.302657, 0.001355, 9.461097], [7.880851, 1.575023, 11.035285], [6.302657, 3.149211, 0.004553], [7.879904, 4.726309, 1.578589], [6.302657, 3.150645, 3.153843], [7.878744, 4.727469, 4.730666], [6.302657, 3.153802, 6.306753], [7.878744, 4.727469, 7.882839], [6.302657, 3.150645, 9.459663], [7.879904, 4.726309, 11.034917], [6.302657, 6.303555, 0.004553], [7.879904, 7.880802, 1.578589], [6.302657, 6.303555, 3.157], [7.878744, 7.879642, 4.730666], [6.302657, 6.303555, 6.306753], [7.878744, 7.879642, 7.882839], [6.302657, 6.303555, 9.456506], [7.879904, 7.880802, 11.034917], [6.302657, 9.4579, 0.004553], [7.880851, 11.032088, 1.57822], [6.302657, 9.456466, 3.153843], [7.879904, 11.031719, 4.729506], [6.302657, 9.453309, 6.306753], [7.879904, 11.031719, 7.883999], [6.302657, 9.456466, 9.459663], [7.880851, 11.032088, 11.035285], [9.501587, 0.001355, 0.004553], [11.025105, 1.581108, 1.584305], [9.457543, 0.001355, 3.151867], [11.03119, 1.575023, 4.728559], [9.457002, 0.001355, 6.306753], [11.03119, 1.575023, 7.884947], [9.457543, 0.001355, 9.461639], [11.025105, 1.581108, 11.0292], [9.457543, 3.148669, 0.004553], [11.03119, 4.725361, 1.57822], [9.451547, 3.154665, 3.157863], [11.030821, 4.726309, 4.729506], [9.455567, 3.150645, 6.306753], [11.030821, 4.726309, 7.883999], [9.451547, 3.154665, 9.455643], [11.03119, 4.725361, 11.035285], [9.457002, 6.303555, 0.004553], [11.03119, 7.881749, 1.57822], [9.455567, 6.303555, 3.153843], [11.030821, 7.880802, 4.729506], [9.452411, 6.303555, 6.306753], [11.030821, 7.880802, 7.883999], [9.455567, 6.303555, 9.459663], [11.03119, 7.881749, 11.035285], [9.457543, 9.458442, 0.004553], [11.025105, 11.026003, 1.584305], [9.451547, 9.452445, 3.157863], [11.03119, 11.032088, 4.728559], [9.455567, 9.456466, 6.306753], [11.03119, 11.032088, 7.884947], [9.451547, 9.452445, 9.455643], [11.025105, 11.026003, 11.0292]]}, "relaxed_by_dft_angstrom": {"symbols": ["Ni", "Mo", "Mo", "Mo", "Mo", "Mo", "Mo", "Mo", "Mo", "Mo", "Mo", "Mo", "Mo", "Mo", "Mo", "Mo", "Mo", "Mo", "Mo", "Mo", "Mo", "Mo", "Mo", "Mo", "Mo", "Mo", "Mo", "Mo", "Mo", "Mo", "Mo", "Mo", "Mo", "Mo", "Mo", "Mo", "Mo", "Mo", "Mo", "Mo", "Mo", "Mo", "Mo", "Mo", "Mo", "Mo", "Mo", "Mo", "Mo", "Mo", "Mo", "Mo", "Mo", "Mo", "Mo", "Mo", "Mo", "Mo", "Mo", "Mo", "Mo", "Mo", "Mo", "Mo", "Mo", "Mo", "Mo", "Mo", "Mo", "Mo", "Mo", "Mo", "Mo", "Mo", "Mo", "Mo", "Mo", "Mo", "Mo", "Mo", "Mo", "Mo", "Mo", "Mo", "Mo", "Mo", "Mo", "Mo", "Mo", "Mo", "Mo", "Mo", "Mo", "Mo", "Mo", "Mo", "Mo", "Mo", "Mo", "Mo", "Mo", "Mo", "Mo", "Mo", "Mo", "Mo", "Mo", "Mo", "Mo", "Mo", "Mo", "Mo", "Mo", "Mo", "Mo", "Mo", "Mo", "Mo", "Mo", "Mo", "Mo", "Mo", "Mo", "Mo", "Mo", "Mo", "Mo", "Mo"], "cell": [[12.6044, 0.0, 0.0], [0.0, 12.6044, 0.0], [0.0, 0.0, 12.6044]], "positions": [[0.000457, 0.001355, 0.004553], [1.579359, 1.580257, 1.583454], [0.000457, 0.001355, 3.098686], [1.574194, 1.575092, 4.730257], [0.000457, 0.001355, 6.306753], [1.574194, 1.575092, 7.883249], [0.000457, 0.001355, 9.51482], [1.579359, 1.580257, 11.030051], [0.000457, 3.095488, 0.004553], [1.574194, 4.727059, 1.57829], [0.000457, 3.149348, 3.152545], [1.574767, 4.725993, 4.729191], [0.000457, 3.150804, 6.306753], [1.574767, 4.725993, 7.884315], [0.000457, 3.149348, 9.46096], [1.574194, 4.727059, 11.035216], [0.000457, 6.303555, 0.004553], [1.574194, 7.880051, 1.57829], [0.000457, 6.303555, 3.154002], [1.574767, 7.881117, 4.729191], [0.000457, 6.303555, 6.306753], [1.574767, 7.881117, 7.884315], [0.000457, 6.303555, 9.459504], [1.574194, 7.880051, 11.035216], [0.000457, 9.511622, 0.004553], [1.579359, 11.026854, 1.583454], [0.000457, 9.457763, 3.152545], [1.574194, 11.032018, 4.730257], [0.000457, 9.456307, 6.306753], [1.574194, 11.032018, 7.883249], [0.000457, 9.457763, 9.46096], [1.579359, 11.026854, 11.030051], [3.09459, 0.001355, 0.004553], [4.726161, 1.575092, 1.57829], [3.14845, 0.001355, 3.152545], [4.725095, 1.575665, 4.729191], [3.149906, 0.001355, 6.306753], [4.725095, 1.575665, 7.884315], [3.14845, 0.001355, 9.46096], [4.726161, 1.575092, 11.035216], [3.14845, 3.149348, 0.004553], [4.725095, 4.725993, 1.578863], [3.153257, 3.154155, 3.157352], [4.725977, 4.726876, 4.730073], [3.150367, 3.151265, 6.306753], [4.725977, 4.726876, 7.883433], [3.153257, 3.154155, 9.456153], [4.725095, 4.725993, 11.034643], [3.149906, 6.303555, 0.004553], [4.725095, 7.881117, 1.578863], [3.150367, 6.303555, 3.154462], [4.725977, 7.880235, 4.730073], [3.154939, 6.303555, 6.306753], [4.725977, 7.880235, 7.883433], [3.150367, 6.303555, 9.459043], [4.725095, 7.881117, 11.034643], [3.14845, 9.457763, 0.004553], [4.726161, 11.032018, 1.57829], [3.153257, 9.452956, 3.157352], [4.725095, 11.031446, 4.729191], [3.150367, 9.455846, 6.306753], [4.725095, 11.031446, 7.884315], [3.153257, 9.452956, 9.456153], [4.726161, 11.032018, 11.035216], [6.302657, 0.001355, 0.004553], [7.879153, 1.575092, 1.57829], [6.302657, 0.001355, 3.154002], [7.880219, 1.575665, 4.729191], [6.302657, 0.001355, 6.306753], [7.880219, 1.575665, 7.884315], [6.302657, 0.001355, 9.459504], [7.879153, 1.575092, 11.035216], [6.302657, 3.150804, 0.004553], [7.880219, 4.725993, 1.578863], [6.302657, 3.151265, 3.154462], [7.879337, 4.726876, 4.730073], [6.302657, 3.155838, 6.306753], [7.879337, 4.726876, 7.883433], [6.302657, 3.151265, 9.459043], [7.880219, 4.725993, 11.034643], [6.302657, 6.303555, 0.004553], [7.880219, 7.881117, 1.578863], [6.302657, 6.303555, 3.159035], [7.879337, 7.880235, 4.730073], [6.302657, 6.303555, 6.306753], [7.879337, 7.880235, 7.883433], [6.302657, 6.303555, 9.454471], [7.880219, 7.881117, 11.034643], [6.302657, 9.456307, 0.004553], [7.879153, 11.032018, 1.57829], [6.302657, 9.455846, 3.154462], [7.880219, 11.031446, 4.729191], [6.302657, 9.451273, 6.306753], [7.880219, 11.031446, 7.884315], [6.302657, 9.455846, 9.459043], [7.879153, 11.032018, 11.035216], [9.510724, 0.001355, 0.004553], [11.025956, 1.580257, 1.583454], [9.456865, 0.001355, 3.152545], [11.03112, 1.575092, 4.730257], [9.455408, 0.001355, 6.306753], [11.03112, 1.575092, 7.883249], [9.456865, 0.001355, 9.46096], [11.025956, 1.580257, 11.030051], [9.456865, 3.149348, 0.004553], [11.03112, 4.727059, 1.57829], [9.452058, 3.154155, 3.157352], [11.030547, 4.725993, 4.729191], [9.454948, 3.151265, 6.306753], [11.030547, 4.725993, 7.884315], [9.452058, 3.154155, 9.456153], [11.03112, 4.727059, 11.035216], [9.455408, 6.303555, 0.004553], [11.03112, 7.880051, 1.57829], [9.454948, 6.303555, 3.154462], [11.030547, 7.881117, 4.729191], [9.450375, 6.303555, 6.306753], [11.030547, 7.881117, 7.884315], [9.454948, 6.303555, 9.459043], [11.03112, 7.880051, 11.035216], [9.456865, 9.457763, 0.004553], [11.025956, 11.026854, 1.583454], [9.452058, 9.452956, 3.157352], [11.03112, 11.032018, 4.730257], [9.454948, 9.455846, 6.306753], [11.03112, 11.032018, 7.883249], [9.452058, 9.452956, 9.456153], [11.025956, 11.026854, 11.030051]]}}, {"cell": "clean Σ3(111) tilt boundary", "k_mesh": [5, 5, 2], "energy_eV": -476871.49597638065, "stress_GPa": [[2.1327, -0.0106, -0.0031], [-0.0106, 2.119, -0.0477], [-0.0031, -0.0477, 0.9486]], "total_site_moment_bohr_magnetons": 0.0, "start_made_by": "relaxation in the learned potential PET-OMat", "start_angstrom": {"symbols": ["Mo", "Mo", "Mo", "Mo", "Mo", "Mo", "Mo", "Mo", "Mo", "Mo", "Mo", "Mo", "Mo", "Mo", "Mo", "Mo", "Mo", "Mo", "Mo", "Mo", "Mo", "Mo", "Mo", "Mo", "Mo", "Mo", "Mo", "Mo", "Mo", "Mo", "Mo", "Mo", "Mo", "Mo", "Mo", "Mo", "Mo", "Mo", "Mo", "Mo", "Mo", "Mo", "Mo", "Mo", "Mo", "Mo", "Mo", "Mo", "Mo", "Mo", "Mo", "Mo", "Mo", "Mo", "Mo", "Mo", "Mo", "Mo", "Mo", "Mo", "Mo", "Mo", "Mo", "Mo", "Mo", "Mo", "Mo", "Mo", "Mo", "Mo", "Mo", "Mo", "Mo", "Mo", "Mo", "Mo", "Mo", "Mo", "Mo", "Mo", "Mo", "Mo", "Mo", "Mo", "Mo", "Mo", "Mo", "Mo", "Mo", "Mo", "Mo", "Mo", "Mo", "Mo", "Mo", "Mo"], "cell": [[8.912657, 0.0, 0.0], [4.456328, 7.718587, 0.0], [-1.931076, 0.771859, 22.430559]], "positions": [[-0.902626, 1.562331, 17.290466], [1.399694, 2.72393, 18.512611], [3.628939, 4.012371, 19.229863], [-0.82497, 1.433999, 20.139424], [1.400977, 2.724007, 21.103054], [3.631038, 4.007791, 21.969558], [1.105023, 0.664023, 0.485486], [3.335085, 1.947806, 1.35199], [5.561031, 3.237814, 2.315621], [1.107122, 0.659443, 3.225182], [3.336367, 1.947883, 3.942433], [5.638687, 3.109482, 5.164578], [1.254547, 2.976905, 16.066221], [5.712955, 8.122096, 15.34456], [3.481143, 1.694458, 14.435229], [1.254851, 2.977047, 13.47698], [5.709964, 8.125701, 12.613772], [3.482292, 1.692371, 11.679407], [1.25377, 2.979443, 10.775637], [1.254262, 0.405406, 9.841272], [3.48121, 1.694767, 8.978065], [1.254918, 2.977355, 8.019815], [1.25127, 0.409011, 7.110484], [3.481514, 1.694908, 6.388823], [1.325538, 5.421625, 17.290466], [3.627858, 6.583223, 18.512611], [5.857103, 7.871664, 19.229863], [1.403195, 5.293293, 20.139424], [3.629141, 6.5833, 21.103054], [5.859202, 7.867084, 21.969558], [3.333187, 4.523316, 0.485486], [5.563249, 5.8071, 1.35199], [7.789195, 7.097108, 2.315621], [3.335286, 4.518736, 3.225182], [5.564531, 5.807177, 3.942433], [7.866851, 6.968776, 5.164578], [3.482712, 6.836199, 16.066221], [3.484791, 4.262803, 15.34456], [5.709307, 5.553752, 14.435229], [3.483015, 6.83634, 13.47698], [3.4818, 4.266408, 12.613772], [5.710456, 5.551664, 11.679407], [3.481934, 6.838736, 10.775637], [3.482426, 4.264699, 9.841272], [5.709375, 5.55406, 8.978065], [3.483082, 6.836649, 8.019815], [3.479435, 4.268304, 7.110484], [5.709678, 5.554202, 6.388823], [3.553702, 1.562331, 17.290466], [5.856023, 2.72393, 18.512611], [8.085267, 4.012371, 19.229863], [3.631359, 1.433999, 20.139424], [5.857305, 2.724007, 21.103054], [8.087367, 4.007791, 21.969558], [5.561351, 0.664023, 0.485486], [7.791413, 1.947806, 1.35199], [10.017359, 3.237814, 2.315621], [5.56345, 0.659443, 3.225182], [7.792695, 1.947883, 3.942433], [10.095016, 3.109482, 5.164578], [5.710876, 2.976905, 16.066221], [10.169283, 8.122096, 15.34456], [7.937472, 1.694458, 14.435229], [5.711179, 2.977047, 13.47698], [10.166292, 8.125701, 12.613772], [7.93862, 1.692371, 11.679407], [5.710098, 2.979443, 10.775637], [5.71059, 0.405406, 9.841272], [7.937539, 1.694767, 8.978065], [5.711246, 2.977355, 8.019815], [5.707599, 0.409011, 7.110484], [7.937842, 1.694908, 6.388823], [5.781867, 5.421625, 17.290466], [8.084187, 6.583223, 18.512611], [10.313432, 7.871664, 19.229863], [5.859523, 5.293293, 20.139424], [8.085469, 6.5833, 21.103054], [10.315531, 7.867084, 21.969558], [7.789516, 4.523316, 0.485486], [10.019577, 5.8071, 1.35199], [12.245523, 7.097108, 2.315621], [7.791615, 4.518736, 3.225182], [10.020859, 5.807177, 3.942433], [12.32318, 6.968776, 5.164578], [7.93904, 6.836199, 16.066221], [7.941119, 4.262803, 15.34456], [10.165636, 5.553752, 14.435229], [7.939343, 6.83634, 13.47698], [7.938128, 4.266408, 12.613772], [10.166784, 5.551664, 11.679407], [7.938262, 6.838736, 10.775637], [7.938754, 4.264699, 9.841272], [10.165703, 5.55406, 8.978065], [7.93941, 6.836649, 8.019815], [7.935763, 4.268304, 7.110484], [10.166006, 5.554202, 6.388823]]}, "relaxed_by_dft_angstrom": {"symbols": ["Mo", "Mo", "Mo", "Mo", "Mo", "Mo", "Mo", "Mo", "Mo", "Mo", "Mo", "Mo", "Mo", "Mo", "Mo", "Mo", "Mo", "Mo", "Mo", "Mo", "Mo", "Mo", "Mo", "Mo", "Mo", "Mo", "Mo", "Mo", "Mo", "Mo", "Mo", "Mo", "Mo", "Mo", "Mo", "Mo", "Mo", "Mo", "Mo", "Mo", "Mo", "Mo", "Mo", "Mo", "Mo", "Mo", "Mo", "Mo", "Mo", "Mo", "Mo", "Mo", "Mo", "Mo", "Mo", "Mo", "Mo", "Mo", "Mo", "Mo", "Mo", "Mo", "Mo", "Mo", "Mo", "Mo", "Mo", "Mo", "Mo", "Mo", "Mo", "Mo", "Mo", "Mo", "Mo", "Mo", "Mo", "Mo", "Mo", "Mo", "Mo", "Mo", "Mo", "Mo", "Mo", "Mo", "Mo", "Mo", "Mo", "Mo", "Mo", "Mo", "Mo", "Mo", "Mo", "Mo"], "cell": [[8.912657, 0.0, 0.0], [4.456328, 7.718587, 0.0], [-1.931076, 0.771859, 22.430559]], "positions": [[-0.900266, 1.562659, 17.299248], [1.403379, 2.722577, 18.505559], [3.626514, 4.017454, 19.21225], [-0.82319, 1.432791, 20.157596], [1.39836, 2.728034, 21.085466], [3.630454, 4.008203, 21.99138], [1.105607, 0.66361, 0.463664], [3.337702, 1.943779, 1.369579], [5.559251, 3.239023, 2.297448], [1.109548, 0.654359, 3.242795], [3.332682, 1.949237, 3.949485], [5.636327, 3.109155, 5.155797], [1.253321, 2.978602, 16.075356], [5.714002, 8.118224, 15.353528], [3.479322, 1.69687, 14.428457], [1.25583, 2.973703, 13.498294], [5.709014, 8.126909, 12.601157], [3.481327, 1.693572, 11.690782], [1.254734, 2.978241, 10.764262], [1.255211, 0.404198, 9.853887], [3.480231, 1.69811, 8.95675], [1.256739, 2.974943, 8.026587], [1.250223, 0.412883, 7.101516], [3.48274, 1.693211, 6.379689], [1.327898, 5.421952, 17.299248], [3.631543, 6.58187, 18.505559], [5.854678, 7.876748, 19.21225], [1.404974, 5.292084, 20.157596], [3.626524, 6.587328, 21.085466], [5.858618, 7.867497, 21.99138], [3.333771, 4.522904, 0.463664], [5.565866, 5.803073, 1.369579], [7.787415, 7.098316, 2.297448], [3.337712, 4.513653, 3.242795], [5.560846, 5.80853, 3.949485], [7.864491, 6.968448, 5.155797], [3.481485, 6.837896, 16.075356], [3.485838, 4.258931, 15.353528], [5.707486, 5.556164, 14.428457], [3.483994, 6.832996, 13.498294], [3.48085, 4.267615, 12.601157], [5.709491, 5.552866, 11.690782], [3.482898, 6.837535, 10.764262], [3.483375, 4.263492, 9.853887], [5.708395, 5.557404, 8.95675], [3.484903, 6.834237, 8.026587], [3.478387, 4.272176, 7.101516], [5.710904, 5.552505, 6.379689], [3.556062, 1.562659, 17.299248], [5.859707, 2.722577, 18.505559], [8.082842, 4.017454, 19.21225], [3.633139, 1.432791, 20.157596], [5.854688, 2.728034, 21.085466], [8.086783, 4.008203, 21.99138], [5.561936, 0.66361, 0.463664], [7.79403, 1.943779, 1.369579], [10.01558, 3.239023, 2.297448], [5.565876, 0.654359, 3.242795], [7.789011, 1.949237, 3.949485], [10.092656, 3.109155, 5.155797], [5.70965, 2.978602, 16.075356], [10.17033, 8.118224, 15.353528], [7.935651, 1.69687, 14.428457], [5.712159, 2.973703, 13.498294], [10.165342, 8.126909, 12.601157], [7.937656, 1.693572, 11.690782], [5.711063, 2.978241, 10.764262], [5.71154, 0.404198, 9.853887], [7.936559, 1.69811, 8.95675], [5.713068, 2.974943, 8.026587], [5.706552, 0.412883, 7.101516], [7.939069, 1.693211, 6.379689], [5.784226, 5.421952, 17.299248], [8.087871, 6.58187, 18.505559], [10.311006, 7.876748, 19.21225], [5.861303, 5.292084, 20.157596], [8.082852, 6.587328, 21.085466], [10.314947, 7.867497, 21.99138], [7.7901, 4.522904, 0.463664], [10.022194, 5.803073, 1.369579], [12.243744, 7.098316, 2.297448], [7.79404, 4.513653, 3.242795], [10.017175, 5.80853, 3.949485], [12.32082, 6.968448, 5.155797], [7.937814, 6.837896, 16.075356], [7.942166, 4.258931, 15.353528], [10.163815, 5.556164, 14.428457], [7.940323, 6.832996, 13.498294], [7.937178, 4.267615, 12.601157], [10.16582, 5.552866, 11.690782], [7.939227, 6.837535, 10.764262], [7.939704, 4.263492, 9.853887], [10.164723, 5.557404, 8.95675], [7.941232, 6.834237, 8.026587], [7.934716, 4.272176, 7.101516], [10.167233, 5.552505, 6.379689]]}}, {"cell": "Σ3(111) tilt boundary with one Ni", "site": "in place of one Mo, 0.2 Å from site 1, with like sites only 2.45 Å apart, 11 neighbours at 2.41–3.03 Å and the next at 4.06", "energy_from_the_grain_eV": -1.561, "k_mesh": [5, 5, 2], "energy_eV": -477749.7635012602, "stress_GPa": [[3.2261, -0.0024, 0.027], [-0.0024, 3.1923, -0.0883], [0.027, -0.0883, 2.3767]], "total_site_moment_bohr_magnetons": 0.0, "start_made_by": "relaxation in the learned potential PET-OMat", "start_angstrom": {"symbols": ["Mo", "Mo", "Mo", "Mo", "Mo", "Mo", "Mo", "Mo", "Mo", "Mo", "Mo", "Mo", "Mo", "Mo", "Mo", "Mo", "Mo", "Mo", "Mo", "Mo", "Mo", "Mo", "Mo", "Mo", "Mo", "Mo", "Mo", "Mo", "Mo", "Mo", "Mo", "Mo", "Mo", "Mo", "Mo", "Mo", "Mo", "Mo", "Mo", "Mo", "Mo", "Mo", "Mo", "Mo", "Mo", "Mo", "Mo", "Mo", "Mo", "Mo", "Mo", "Mo", "Mo", "Mo", "Mo", "Mo", "Mo", "Mo", "Mo", "Mo", "Mo", "Mo", "Mo", "Mo", "Mo", "Mo", "Mo", "Mo", "Mo", "Mo", "Mo", "Mo", "Mo", "Mo", "Mo", "Mo", "Mo", "Mo", "Mo", "Mo", "Mo", "Mo", "Ni", "Mo", "Mo", "Mo", "Mo", "Mo", "Mo", "Mo", "Mo", "Mo", "Mo", "Mo", "Mo", "Mo"], "cell": [[8.912657, 0.0, 0.0], [4.456328, 7.718587, 0.0], [-1.931076, 0.771859, 22.430559]], "positions": [[-0.898401, 1.565295, 17.310619], [1.414761, 2.726764, 18.52229], [3.637234, 4.019699, 19.234086], [-0.812089, 1.434076, 20.179633], [1.40743, 2.727489, 21.115185], [3.64259, 4.00784, 22.021236], [1.118643, 0.66104, 0.516981], [3.357609, 1.94558, 1.407858], [5.573244, 3.239321, 2.305745], [1.121502, 0.653099, 3.269295], [3.356701, 1.957996, 3.960471], [5.636077, 3.110722, 5.176784], [1.246767, 2.982899, 16.08433], [5.707289, 8.124026, 15.351266], [3.472775, 1.703413, 14.426339], [1.248813, 2.982176, 13.494171], [5.701087, 8.133992, 12.594494], [3.472877, 1.701305, 11.68222], [1.246755, 2.991616, 10.747425], [1.244903, 0.415153, 9.837814], [3.473948, 1.712919, 8.945565], [1.248023, 3.011372, 7.990859], [1.240048, 0.423417, 7.110605], [3.471263, 1.683126, 6.378732], [1.330207, 5.424473, 17.307561], [3.641377, 6.583807, 18.522156], [5.863693, 7.880011, 19.234567], [1.416019, 5.29334, 20.183113], [3.637395, 6.590676, 21.114321], [5.866467, 7.870153, 22.021163], [3.341498, 4.524961, 0.495933], [5.579355, 5.796228, 1.405949], [7.848031, 7.069795, 2.36032], [3.339808, 4.52424, 3.324825], [5.5714, 5.803121, 3.959657], [7.883551, 6.95674, 5.179293], [3.475415, 6.843092, 16.084075], [3.480019, 4.264056, 15.355605], [5.700208, 5.560872, 14.426147], [3.475216, 6.837986, 13.494723], [3.472003, 4.275024, 12.591818], [5.701002, 5.560348, 11.681373], [3.471247, 6.842574, 10.748088], [3.469676, 4.274071, 9.835469], [5.698213, 5.558722, 8.943782], [3.457695, 6.828992, 7.999641], [3.430352, 4.301417, 7.043309], [5.70883, 5.567498, 6.379794], [3.557566, 1.566059, 17.308131], [5.868047, 2.72654, 18.523334], [8.093234, 4.018187, 19.233724], [3.644075, 1.434762, 20.184152], [5.86754, 2.727274, 21.116117], [8.098224, 4.000509, 22.020867], [5.573736, 0.656844, 0.501059], [7.797878, 1.948064, 1.410833], [10.027036, 3.280322, 2.351129], [5.571902, 0.6185, 3.351683], [7.783744, 1.959054, 3.963006], [10.093697, 3.093524, 5.156428], [5.703755, 2.983421, 16.085453], [10.165078, 8.12393, 15.354684], [7.928155, 1.702963, 14.426878], [5.704757, 2.980437, 13.496325], [10.157854, 8.132243, 12.593149], [7.929694, 1.700989, 11.683334], [5.702112, 2.986834, 10.755903], [5.703442, 0.408569, 9.843062], [7.924651, 1.71136, 8.947578], [5.702637, 2.986504, 8.013643], [5.699032, 0.400826, 7.08449], [7.933808, 1.688092, 6.379701], [5.7854, 5.424983, 17.307686], [8.097518, 6.585376, 18.515491], [10.322717, 7.879899, 19.234378], [5.872119, 5.292987, 20.183829], [8.093629, 6.58816, 21.090513], [10.331152, 7.871143, 22.021531], [7.807083, 4.525389, 0.497753], [10.035255, 5.797991, 1.329683], [12.211811, 7.072872, 2.357202], [7.824248, 4.537786, 3.345601], [10.042377, 5.797246, 3.77903], [12.316292, 6.962662, 5.16717], [7.931622, 6.842895, 16.078913], [7.936521, 4.263525, 15.354923], [10.157265, 5.561289, 14.426369], [7.934549, 6.838324, 13.493005], [7.930844, 4.274866, 12.592111], [10.157973, 5.559966, 11.672807], [7.933133, 6.843567, 10.748578], [7.93549, 4.273189, 9.83899], [10.154279, 5.566888, 8.902077], [7.946067, 6.832703, 8.007698], [7.958445, 4.295781, 7.057961], [10.141254, 5.595361, 6.166226]]}, "relaxed_by_dft_angstrom": {"symbols": ["Mo", "Mo", "Mo", "Mo", "Mo", "Mo", "Mo", "Mo", "Mo", "Mo", "Mo", "Mo", "Mo", "Mo", "Mo", "Mo", "Mo", "Mo", "Mo", "Mo", "Mo", "Mo", "Mo", "Mo", "Mo", "Mo", "Mo", "Mo", "Mo", "Mo", "Mo", "Mo", "Mo", "Mo", "Mo", "Mo", "Mo", "Mo", "Mo", "Mo", "Mo", "Mo", "Mo", "Mo", "Mo", "Mo", "Mo", "Mo", "Mo", "Mo", "Mo", "Mo", "Mo", "Mo", "Mo", "Mo", "Mo", "Mo", "Mo", "Mo", "Mo", "Mo", "Mo", "Mo", "Mo", "Mo", "Mo", "Mo", "Mo", "Mo", "Mo", "Mo", "Mo", "Mo", "Mo", "Mo", "Mo", "Mo", "Mo", "Mo", "Mo", "Mo", "Ni", "Mo", "Mo", "Mo", "Mo", "Mo", "Mo", "Mo", "Mo", "Mo", "Mo", "Mo", "Mo", "Mo"], "cell": [[8.912657, 0.0, 0.0], [4.456328, 7.718587, 0.0], [-1.931076, 0.771859, 22.430559]], "positions": [[-0.899898, 1.568372, 17.299084], [1.410703, 2.73335, 18.527296], [3.633226, 4.024503, 19.239681], [-0.816563, 1.44117, 20.179338], [1.403634, 2.736764, 21.11658], [3.637621, 4.015044, 22.028103], [1.114429, 0.667663, 0.525998], [3.348153, 1.949397, 1.41401], [5.566434, 3.248148, 2.315551], [1.112055, 0.662262, 3.305841], [3.342448, 1.970254, 3.957079], [5.635791, 3.111582, 5.197425], [1.248923, 2.974862, 16.086789], [5.711699, 8.117758, 15.343861], [3.475765, 1.699398, 14.421482], [1.252788, 2.976605, 13.491151], [5.704081, 8.128852, 12.593636], [3.477392, 1.694179, 11.67765], [1.249216, 2.984129, 10.747698], [1.2477, 0.409495, 9.835346], [3.474474, 1.706481, 8.939496], [1.25567, 2.999607, 7.977119], [1.243932, 0.415982, 7.103385], [3.483831, 1.65872, 6.363504], [1.329462, 5.42527, 17.303878], [3.636774, 6.590088, 18.525736], [5.858707, 7.886362, 19.242265], [1.412191, 5.300322, 20.182438], [3.632213, 6.595722, 21.113981], [5.857637, 7.879299, 22.019609], [3.332447, 4.538021, 0.494596], [5.575725, 5.809307, 1.412035], [7.847803, 7.078003, 2.374872], [3.330728, 4.53558, 3.336784], [5.562388, 5.813853, 3.955377], [7.90714, 6.943463, 5.189881], [3.48008, 6.839867, 16.085169], [3.482676, 4.258606, 15.353056], [5.702261, 5.554561, 14.420631], [3.479804, 6.832383, 13.491835], [3.475944, 4.269615, 12.589929], [5.705274, 5.554496, 11.67632], [3.476075, 6.83966, 10.748146], [3.471114, 4.266593, 9.834387], [5.700968, 5.554698, 8.937234], [3.467359, 6.818773, 7.991945], [3.43847, 4.291092, 7.031481], [5.723579, 5.560463, 6.365177], [3.55803, 1.564997, 17.305858], [5.862857, 2.733451, 18.528004], [8.088195, 4.022018, 19.241943], [3.639619, 1.440365, 20.182723], [5.862078, 2.735892, 21.117909], [8.094476, 4.005544, 22.021929], [5.56668, 0.660621, 0.495275], [7.794401, 1.954622, 1.415498], [10.020104, 3.295485, 2.354133], [5.562593, 0.630501, 3.383234], [7.785738, 1.967842, 3.953751], [10.096228, 3.116767, 5.157615], [5.708659, 2.976742, 16.085681], [10.167591, 8.118302, 15.345759], [7.932224, 1.697443, 14.421925], [5.707283, 2.976333, 13.49315], [10.160601, 8.129147, 12.59323], [7.932018, 1.695026, 11.679091], [5.705464, 2.981638, 10.74915], [5.708624, 0.399736, 9.83908], [7.932716, 1.703628, 8.94266], [5.706514, 2.977874, 8.00947], [5.705929, 0.389561, 7.096098], [7.939384, 1.672307, 6.363746], [5.787078, 5.425686, 17.306124], [8.093597, 6.590573, 18.514908], [10.319645, 7.88724, 19.240993], [5.867439, 5.300636, 20.183317], [8.08935, 6.595343, 21.094637], [10.331069, 7.879184, 22.021291], [7.804256, 4.539835, 0.494], [10.025184, 5.813342, 1.332877], [12.201403, 7.08331, 2.363653], [7.818323, 4.549073, 3.370427], [10.04532, 5.803672, 3.758654], [12.2992, 6.95258, 5.171503], [7.934708, 6.837641, 16.075391], [7.939713, 4.258253, 15.34795], [10.162356, 5.554437, 14.422168], [7.937004, 6.832959, 13.489517], [7.932253, 4.26941, 12.591826], [10.160999, 5.555342, 11.669995], [7.934581, 6.839547, 10.749194], [7.942764, 4.264964, 9.836299], [10.160661, 5.55733, 8.910338], [7.947976, 6.824381, 8.006958], [7.961922, 4.285619, 7.060705], [10.142094, 5.590318, 6.157371]]}}, {"cell": "Σ3(111) tilt boundary with one Ni", "site": "interstitial, 11 neighbours at 2.26–2.90 Å and the next at 3.86", "energy_from_the_grain_eV": -1.484, "k_mesh": [5, 5, 2], "energy_eV": -482717.21035523154, "stress_GPa": [[1.3768, 0.0054, 0.2292], [0.0054, 1.377, -0.3207], [0.2292, -0.3207, -1.7026]], "total_site_moment_bohr_magnetons": 0.0, "start_made_by": "relaxation in the learned potential PET-OMat", "start_angstrom": {"symbols": ["Mo", "Mo", "Mo", "Mo", "Mo", "Mo", "Mo", "Mo", "Mo", "Mo", "Mo", "Mo", "Mo", "Mo", "Mo", "Mo", "Mo", "Mo", "Mo", "Mo", "Mo", "Mo", "Mo", "Mo", "Mo", "Mo", "Mo", "Mo", "Mo", "Mo", "Mo", "Mo", "Mo", "Mo", "Mo", "Mo", "Mo", "Mo", "Mo", "Mo", "Mo", "Mo", "Mo", "Mo", "Mo", "Mo", "Mo", "Mo", "Mo", "Mo", "Mo", "Mo", "Mo", "Mo", "Mo", "Mo", "Mo", "Mo", "Mo", "Mo", "Mo", "Mo", "Mo", "Mo", "Mo", "Mo", "Mo", "Mo", "Mo", "Mo", "Mo", "Mo", "Mo", "Mo", "Mo", "Mo", "Mo", "Mo", "Mo", "Mo", "Mo", "Mo", "Mo", "Mo", "Mo", "Mo", "Mo", "Mo", "Mo", "Mo", "Mo", "Mo", "Mo", "Mo", "Mo", "Mo", "Ni"], "cell": [[8.912657, 0.0, 0.0], [4.456328, 7.718587, 0.0], [-1.931076, 0.771859, 22.430559]], "positions": [[-0.862129, 1.599718, 17.307626], [1.379875, 2.797097, 18.521777], [3.60933, 4.093802, 19.230833], [-0.827783, 1.513264, 20.231268], [1.378484, 2.797375, 21.110472], [3.614445, 4.07852, 22.025739], [1.095497, 0.734029, 0.510017], [3.32113, 2.008743, 1.398931], [5.543128, 3.302693, 2.328285], [1.097708, 0.715785, 3.279905], [3.31996, 2.011158, 3.96986], [5.632359, 3.125646, 5.165734], [1.271289, 2.933913, 16.072207], [5.731068, 8.069049, 15.343466], [3.479597, 1.664051, 14.367009], [1.2702, 2.93432, 13.485073], [5.723151, 8.082732, 12.577463], [3.486153, 1.661195, 11.657522], [1.266308, 2.942386, 10.743875], [1.265967, 0.370571, 9.834101], [3.488097, 1.66741, 8.940202], [1.26507, 2.943727, 8.015826], [1.2568, 0.385747, 7.087642], [3.48867, 1.666787, 6.379392], [1.330493, 5.386704, 17.323139], [3.579265, 6.672669, 18.511181], [5.831818, 7.942848, 19.227961], [1.384356, 5.345062, 20.231759], [3.630562, 6.642618, 21.129414], [5.839664, 7.933053, 22.025188], [3.316582, 4.581462, 0.509645], [5.559685, 5.862155, 1.406777], [7.771852, 7.163239, 2.328076], [3.324023, 4.572728, 3.279247], [5.550452, 5.869153, 3.972586], [7.860498, 6.98486, 5.165594], [3.486283, 6.803021, 16.045058], [3.508008, 4.219015, 15.345364], [5.727916, 5.508504, 14.422882], [3.519752, 6.781366, 13.456348], [3.498625, 4.230289, 12.577748], [5.722654, 5.514701, 11.662551], [3.50289, 6.79678, 10.731768], [3.493525, 4.228772, 9.834269], [5.718191, 5.525071, 8.941536], [3.49455, 6.80228, 8.01327], [3.484638, 4.244797, 7.087482], [5.717921, 5.525187, 6.380604], [3.510823, 1.60559, 17.283887], [5.837492, 2.779023, 18.544743], [8.054251, 4.093558, 19.233398], [3.596365, 1.513003, 20.229391], [5.835175, 2.822945, 21.137289], [8.064225, 4.079091, 22.026213], [5.537486, 0.734066, 0.510151], [7.777312, 2.02058, 1.40938], [10.001058, 3.302695, 2.328506], [5.550375, 0.715541, 3.280373], [7.776083, 2.013948, 3.973323], [10.090068, 3.124981, 5.166376], [5.727145, 2.902921, 16.079799], [10.182809, 8.082099, 15.022936], [7.966545, 1.664938, 14.368885], [5.726722, 2.960398, 13.464831], [10.178314, 8.088559, 12.481163], [7.957989, 1.661482, 11.657608], [5.722804, 2.952522, 10.734722], [5.721904, 0.370428, 9.823275], [7.947365, 1.667819, 8.940595], [5.721441, 2.944947, 8.012733], [5.712056, 0.386235, 7.084353], [7.946928, 1.666031, 6.38102], [5.782706, 5.437288, 17.303647], [8.088594, 6.668247, 18.531316], [10.294647, 7.943047, 19.561446], [5.83642, 5.369633, 20.175246], [8.041157, 6.643564, 21.134371], [10.296526, 7.935145, 22.127251], [7.772308, 4.590078, 0.503184], [9.994936, 5.862335, 1.408621], [12.228538, 7.162398, 2.343213], [7.78002, 4.574172, 3.279795], [10.001291, 5.869157, 3.973182], [12.318313, 6.983645, 5.168164], [7.979124, 6.80964, 16.066798], [7.953987, 4.21909, 15.348593], [10.178882, 5.495659, 14.370208], [7.933352, 6.781584, 13.461437], [7.948385, 4.230122, 12.578307], [10.178134, 5.506267, 11.657414], [7.942248, 6.796557, 10.733691], [7.950639, 4.229013, 9.834414], [10.173762, 5.523467, 8.940518], [7.948713, 6.802325, 8.012736], [7.941094, 4.244977, 7.086393], [10.174787, 5.52477, 6.380737], [5.77511, 0.29064, 17.296577]]}, "relaxed_by_dft_angstrom": {"symbols": ["Mo", "Mo", "Mo", "Mo", "Mo", "Mo", "Mo", "Mo", "Mo", "Mo", "Mo", "Mo", "Mo", "Mo", "Mo", "Mo", "Mo", "Mo", "Mo", "Mo", "Mo", "Mo", "Mo", "Mo", "Mo", "Mo", "Mo", "Mo", "Mo", "Mo", "Mo", "Mo", "Mo", "Mo", "Mo", "Mo", "Mo", "Mo", "Mo", "Mo", "Mo", "Mo", "Mo", "Mo", "Mo", "Mo", "Mo", "Mo", "Mo", "Mo", "Mo", "Mo", "Mo", "Mo", "Mo", "Mo", "Mo", "Mo", "Mo", "Mo", "Mo", "Mo", "Mo", "Mo", "Mo", "Mo", "Mo", "Mo", "Mo", "Mo", "Mo", "Mo", "Mo", "Mo", "Mo", "Mo", "Mo", "Mo", "Mo", "Mo", "Mo", "Mo", "Mo", "Mo", "Mo", "Mo", "Mo", "Mo", "Mo", "Mo", "Mo", "Mo", "Mo", "Mo", "Mo", "Mo", "Ni"], "cell": [[8.912657, 0.0, 0.0], [4.456328, 7.718587, 0.0], [-1.931076, 0.771859, 22.430559]], "positions": [[-0.876922, 1.591101, 17.307842], [1.37015, 2.805032, 18.529235], [3.592187, 4.08921, 19.250625], [-0.843522, 1.515911, 20.23297], [1.373663, 2.804019, 21.124677], [3.608909, 4.085832, 22.033127], [1.087219, 0.741108, 0.518898], [3.315898, 2.015332, 1.408072], [5.537331, 3.30926, 2.338855], [1.09055, 0.719694, 3.290727], [3.316489, 2.017473, 3.975764], [5.631935, 3.126348, 5.166494], [1.27839, 2.924622, 16.062915], [5.736823, 8.076532, 15.331075], [3.495625, 1.650659, 14.362276], [1.276573, 2.930225, 13.46829], [5.728456, 8.079057, 12.570863], [3.493844, 1.654126, 11.649079], [1.270921, 2.937227, 10.735712], [1.270109, 0.366792, 9.827769], [3.494078, 1.663464, 8.936917], [1.268051, 2.939435, 8.008023], [1.259643, 0.381548, 7.080932], [3.491552, 1.661587, 6.381148], [1.326594, 5.405212, 17.311205], [3.581955, 6.67788, 18.521563], [5.827232, 7.959437, 19.253523], [1.377865, 5.364504, 20.231643], [3.630829, 6.643579, 21.142865], [5.834477, 7.940776, 22.033658], [3.311076, 4.593341, 0.520155], [5.551316, 5.870324, 1.410112], [7.767627, 7.172976, 2.338645], [3.317619, 4.577637, 3.29101], [5.54835, 5.874589, 3.975343], [7.860102, 6.985449, 5.168165], [3.499785, 6.785051, 16.036083], [3.502496, 4.208109, 15.32984], [5.733792, 5.50158, 14.408218], [3.528292, 6.776828, 13.447999], [3.502633, 4.223628, 12.57035], [5.727943, 5.509875, 11.644921], [3.506427, 6.792839, 10.731255], [3.497011, 4.223766, 9.827515], [5.721954, 5.521186, 8.93454], [3.497552, 6.797527, 8.008417], [3.486756, 4.239778, 7.078393], [5.719857, 5.521808, 6.377651], [3.525217, 1.593958, 17.303271], [5.822292, 2.791288, 18.552779], [8.058509, 4.090948, 19.246311], [3.595622, 1.518193, 20.23674], [5.832423, 2.832213, 21.14745], [8.060155, 4.085622, 22.031136], [5.534377, 0.741588, 0.518107], [7.773704, 2.02322, 1.413321], [9.998231, 3.309009, 2.338336], [5.546594, 0.719504, 3.288337], [7.771492, 2.020213, 3.980258], [10.086954, 3.127773, 5.164315], [5.74019, 2.908836, 16.067319], [10.187735, 8.0784, 15.035858], [7.965821, 1.652203, 14.360472], [5.730704, 2.961156, 13.452408], [10.184157, 8.083142, 12.498315], [7.961094, 1.654581, 11.64939], [5.726608, 2.946754, 10.732271], [5.7261, 0.365779, 9.821306], [7.948072, 1.663548, 8.938572], [5.724892, 2.940173, 8.005106], [5.714574, 0.380791, 7.071746], [7.95135, 1.658151, 6.383378], [5.781064, 5.438023, 17.299174], [8.067244, 6.680512, 18.54138], [10.28869, 7.945882, 19.554545], [5.830889, 5.375636, 20.184928], [8.033728, 6.643455, 21.145514], [10.291459, 7.943086, 22.104273], [7.76737, 4.598719, 0.525024], [9.994374, 5.869164, 1.411971], [12.224592, 7.169115, 2.349454], [7.775852, 4.579495, 3.291725], [9.997142, 5.876932, 3.978697], [12.318731, 6.983001, 5.173369], [7.978904, 6.784212, 16.055295], [7.971344, 4.208543, 15.32716], [10.186045, 5.495046, 14.358412], [7.9339, 6.777443, 13.451114], [7.954456, 4.223694, 12.56976], [10.183408, 5.503982, 11.649055], [7.947109, 6.793372, 10.731881], [7.955541, 4.223948, 9.826392], [10.176823, 5.522507, 8.938496], [7.952192, 6.797779, 8.0061], [7.94342, 4.239796, 7.074594], [10.179394, 5.519554, 6.381566], [5.77696, 0.289061, 17.294149]]}}, {"cell": "clean Σ5(310) tilt boundary", "k_mesh": [4, 3, 2], "energy_eV": -536478.7036538422, "stress_GPa": [[3.341, 0.0, -0.0], [0.0, 1.9473, -0.0], [-0.0, -0.0, 0.4191]], "total_site_moment_bohr_magnetons": 0.0, "start_made_by": "relaxation in the learned potential PET-OMat", "start_angstrom": {"symbols": ["Mo", "Mo", "Mo", "Mo", "Mo", "Mo", "Mo", "Mo", "Mo", "Mo", "Mo", "Mo", "Mo", "Mo", "Mo", "Mo", "Mo", "Mo", "Mo", "Mo", "Mo", "Mo", "Mo", "Mo", "Mo", "Mo", "Mo", "Mo", "Mo", "Mo", "Mo", "Mo", "Mo", "Mo", "Mo", "Mo", "Mo", "Mo", "Mo", "Mo", "Mo", "Mo", "Mo", "Mo", "Mo", "Mo", "Mo", "Mo", "Mo", "Mo", "Mo", "Mo", "Mo", "Mo", "Mo", "Mo", "Mo", "Mo", "Mo", "Mo", "Mo", "Mo", "Mo", "Mo", "Mo", "Mo", "Mo", "Mo", "Mo", "Mo", "Mo", "Mo", "Mo", "Mo", "Mo", "Mo", "Mo", "Mo", "Mo", "Mo", "Mo", "Mo", "Mo", "Mo", "Mo", "Mo", "Mo", "Mo", "Mo", "Mo", "Mo", "Mo", "Mo", "Mo", "Mo", "Mo", "Mo", "Mo", "Mo", "Mo", "Mo", "Mo", "Mo", "Mo", "Mo", "Mo", "Mo", "Mo"], "cell": [[9.4533, 0.0, 0.0], [0.0, 9.964653, 0.0], [0.0, 0.0, 18.447028]], "positions": [[1.595761, 3.231498, 14.533209], [3.253524, 1.236072, 15.439747], [3.229547, 4.246029, 16.446156], [1.664673, 2.236497, 17.459469], [0.089123, 0.262707, 18.42249], [3.229547, 3.235501, 0.988775], [1.677974, 1.263132, 1.995184], [1.595761, 4.250032, 2.901722], [3.5426, 2.213315, 4.105708], [1.96705, 0.285889, 13.329222], [2.338338, 3.231498, 12.125236], [0.680576, 1.236072, 11.218698], [3.855652, 4.246029, 10.212289], [2.269427, 2.236497, 9.198976], [0.693877, 0.262707, 8.235955], [3.855652, 3.235501, 7.222642], [2.256126, 1.263132, 6.216233], [2.338338, 4.250032, 5.309695], [3.171311, 8.213825, 14.533209], [4.829074, 6.218399, 15.439747], [4.805097, 9.228356, 16.446156], [3.240223, 7.218823, 17.459469], [1.664673, 5.245033, 18.42249], [4.805097, 8.217828, 0.988775], [3.253524, 6.245458, 1.995184], [3.171311, 9.232358, 2.901722], [5.11815, 7.195641, 4.105708], [3.5426, 5.268216, 13.329222], [3.913888, 8.213825, 12.125236], [2.256126, 6.218399, 11.218698], [5.431202, 9.228356, 10.212289], [3.844977, 7.218823, 9.198976], [2.269427, 5.245033, 8.235955], [5.431202, 8.217828, 7.222642], [3.831676, 6.245458, 6.216233], [3.913888, 9.232358, 5.309695], [4.746861, 3.231498, 14.533209], [6.404624, 1.236072, 15.439747], [6.380647, 4.246029, 16.446156], [4.815773, 2.236497, 17.459469], [3.240223, 0.262707, 18.42249], [6.380647, 3.235501, 0.988775], [4.829074, 1.263132, 1.995184], [4.746861, 4.250032, 2.901722], [6.6937, 2.213315, 4.105708], [5.11815, 0.285889, 13.329222], [5.489438, 3.231498, 12.125236], [3.831676, 1.236072, 11.218698], [7.006752, 4.246029, 10.212289], [5.420527, 2.236497, 9.198976], [3.844977, 0.262707, 8.235955], [7.006752, 3.235501, 7.222642], [5.407226, 1.263132, 6.216233], [5.489438, 4.250032, 5.309695], [6.322411, 8.213825, 14.533209], [7.980174, 6.218399, 15.439747], [7.956197, 9.228356, 16.446156], [6.391323, 7.218823, 17.459469], [4.815773, 5.245033, 18.42249], [7.956197, 8.217828, 0.988775], [6.404624, 6.245458, 1.995184], [6.322411, 9.232358, 2.901722], [8.26925, 7.195641, 4.105708], [6.6937, 5.268216, 13.329222], [7.064988, 8.213825, 12.125236], [5.407226, 6.218399, 11.218698], [8.582302, 9.228356, 10.212289], [6.996077, 7.218823, 9.198976], [5.420527, 5.245033, 8.235955], [8.582302, 8.217828, 7.222642], [6.982776, 6.245458, 6.216233], [7.064988, 9.232358, 5.309695], [7.897961, 3.231498, 14.533209], [0.102424, 1.236072, 15.439747], [0.078447, 4.246029, 16.446156], [7.966873, 2.236497, 17.459469], [6.391323, 0.262707, 18.42249], [0.078447, 3.235501, 0.988775], [7.980174, 1.263132, 1.995184], [7.897961, 4.250032, 2.901722], [0.3915, 2.213315, 4.105708], [8.26925, 0.285889, 13.329222], [8.640538, 3.231498, 12.125236], [6.982776, 1.236072, 11.218698], [0.704552, 4.246029, 10.212289], [8.571627, 2.236497, 9.198976], [6.996077, 0.262707, 8.235955], [0.704552, 3.235501, 7.222642], [8.558326, 1.263132, 6.216233], [8.640538, 4.250032, 5.309695], [0.020211, 8.213825, 14.533209], [1.677974, 6.218399, 15.439747], [1.653997, 9.228356, 16.446156], [0.089123, 7.218823, 17.459469], [7.966873, 5.245033, 18.42249], [1.653997, 8.217828, 0.988775], [0.102424, 6.245458, 1.995184], [0.020211, 9.232358, 2.901722], [1.96705, 7.195641, 4.105708], [0.3915, 5.268216, 13.329222], [0.762788, 8.213825, 12.125236], [8.558326, 6.218399, 11.218698], [2.280102, 9.228356, 10.212289], [0.693877, 7.218823, 9.198976], [8.571627, 5.245033, 8.235955], [2.280102, 8.217828, 7.222642], [0.680576, 6.245458, 6.216233], [0.762788, 9.232358, 5.309695]]}, "relaxed_by_dft_angstrom": {"symbols": ["Mo", "Mo", "Mo", "Mo", "Mo", "Mo", "Mo", "Mo", "Mo", "Mo", "Mo", "Mo", "Mo", "Mo", "Mo", "Mo", "Mo", "Mo", "Mo", "Mo", "Mo", "Mo", "Mo", "Mo", "Mo", "Mo", "Mo", "Mo", "Mo", "Mo", "Mo", "Mo", "Mo", "Mo", "Mo", "Mo", "Mo", "Mo", "Mo", "Mo", "Mo", "Mo", "Mo", "Mo", "Mo", "Mo", "Mo", "Mo", "Mo", "Mo", "Mo", "Mo", "Mo", "Mo", "Mo", "Mo", "Mo", "Mo", "Mo", "Mo", "Mo", "Mo", "Mo", "Mo", "Mo", "Mo", "Mo", "Mo", "Mo", "Mo", "Mo", "Mo", "Mo", "Mo", "Mo", "Mo", "Mo", "Mo", "Mo", "Mo", "Mo", "Mo", "Mo", "Mo", "Mo", "Mo", "Mo", "Mo", "Mo", "Mo", "Mo", "Mo", "Mo", "Mo", "Mo", "Mo", "Mo", "Mo", "Mo", "Mo", "Mo", "Mo", "Mo", "Mo", "Mo", "Mo", "Mo", "Mo"], "cell": [[9.4533, 0.0, 0.0], [0.0, 9.964653, 0.0], [0.0, 0.0, 18.447028]], "positions": [[1.545399, 3.231397, 14.525687], [3.215386, 1.236383, 15.444027], [3.210681, 4.246553, 16.451432], [1.638104, 2.239576, 17.453276], [0.062554, 0.259628, 18.428683], [3.210681, 3.234977, 0.983498], [1.639836, 1.262821, 1.990903], [1.545399, 4.250133, 2.909244], [3.5426, 2.216938, 4.105708], [1.96705, 0.282266, 13.329222], [2.388701, 3.231397, 12.132758], [0.718713, 1.236383, 11.214417], [3.874518, 4.246553, 10.207012], [2.295996, 2.239576, 9.205169], [0.720446, 0.259628, 8.229762], [3.874518, 3.234977, 7.227918], [2.294263, 1.262821, 6.220513], [2.388701, 4.250133, 5.302173], [3.120949, 8.213724, 14.525687], [4.790936, 6.218709, 15.444027], [4.786231, 9.22888, 16.451432], [3.213654, 7.221902, 17.453276], [1.638104, 5.241955, 18.428683], [4.786231, 8.217304, 0.983498], [3.215386, 6.245147, 1.990903], [3.120949, 9.23246, 2.909244], [5.11815, 7.199264, 4.105708], [3.5426, 5.264593, 13.329222], [3.964251, 8.213724, 12.132758], [2.294263, 6.218709, 11.214417], [5.450068, 9.22888, 10.207012], [3.871546, 7.221902, 9.205169], [2.295996, 5.241955, 8.229762], [5.450068, 8.217304, 7.227918], [3.869813, 6.245147, 6.220513], [3.964251, 9.23246, 5.302173], [4.696499, 3.231397, 14.525687], [6.366486, 1.236383, 15.444027], [6.361781, 4.246553, 16.451432], [4.789204, 2.239576, 17.453276], [3.213654, 0.259628, 18.428683], [6.361781, 3.234977, 0.983498], [4.790936, 1.262821, 1.990903], [4.696499, 4.250133, 2.909244], [6.6937, 2.216938, 4.105708], [5.11815, 0.282266, 13.329222], [5.539801, 3.231397, 12.132758], [3.869813, 1.236383, 11.214417], [7.025618, 4.246553, 10.207012], [5.447096, 2.239576, 9.205169], [3.871546, 0.259628, 8.229762], [7.025618, 3.234977, 7.227918], [5.445363, 1.262821, 6.220513], [5.539801, 4.250133, 5.302173], [6.272049, 8.213724, 14.525687], [7.942036, 6.218709, 15.444027], [7.937331, 9.22888, 16.451432], [6.364754, 7.221902, 17.453276], [4.789204, 5.241955, 18.428683], [7.937331, 8.217304, 0.983498], [6.366486, 6.245147, 1.990903], [6.272049, 9.23246, 2.909244], [8.26925, 7.199264, 4.105708], [6.6937, 5.264593, 13.329222], [7.115351, 8.213724, 12.132758], [5.445363, 6.218709, 11.214417], [8.601168, 9.22888, 10.207012], [7.022646, 7.221902, 9.205169], [5.447096, 5.241955, 8.229762], [8.601168, 8.217304, 7.227918], [7.020913, 6.245147, 6.220513], [7.115351, 9.23246, 5.302173], [7.847599, 3.231397, 14.525687], [0.064286, 1.236383, 15.444027], [0.059581, 4.246553, 16.451432], [7.940304, 2.239576, 17.453276], [6.364754, 0.259628, 18.428683], [0.059581, 3.234977, 0.983498], [7.942036, 1.262821, 1.990903], [7.847599, 4.250133, 2.909244], [0.3915, 2.216938, 4.105708], [8.26925, 0.282266, 13.329222], [8.690901, 3.231397, 12.132758], [7.020913, 1.236383, 11.214417], [0.723418, 4.246553, 10.207012], [8.598196, 2.239576, 9.205169], [7.022646, 0.259628, 8.229762], [0.723418, 3.234977, 7.227918], [8.596463, 1.262821, 6.220513], [8.690901, 4.250133, 5.302173], [-0.030151, 8.213724, 14.525687], [1.639836, 6.218709, 15.444027], [1.635131, 9.22888, 16.451432], [0.062554, 7.221902, 17.453276], [7.940304, 5.241955, 18.428683], [1.635131, 8.217304, 0.983498], [0.064286, 6.245147, 1.990903], [-0.030151, 9.23246, 2.909244], [1.96705, 7.199264, 4.105708], [0.3915, 5.264593, 13.329222], [0.813151, 8.213724, 12.132758], [8.596463, 6.218709, 11.214417], [2.298968, 9.22888, 10.207012], [0.720446, 7.221902, 9.205169], [8.598196, 5.241955, 8.229762], [2.298968, 8.217304, 7.227918], [0.718713, 6.245147, 6.220513], [0.813151, 9.23246, 5.302173]]}}, {"cell": "Σ5(310) tilt boundary with one Ni", "site": "interstitial, 9 neighbours at 2.31–2.90 Å and the next at 3.73", "energy_from_the_grain_eV": -0.772, "k_mesh": [4, 3, 2], "energy_eV": -542323.7473916163, "stress_GPa": [[1.8526, -0.0, 0.6162], [-0.0, 1.0537, -0.0], [0.6162, -0.0, -1.5791]], "total_site_moment_bohr_magnetons": 0.0, "start_made_by": "relaxation in the learned potential PET-OMat", "start_angstrom": {"symbols": ["Mo", "Mo", "Mo", "Mo", "Mo", "Mo", "Mo", "Mo", "Mo", "Mo", "Mo", "Mo", "Mo", "Mo", "Mo", "Mo", "Mo", "Mo", "Mo", "Mo", "Mo", "Mo", "Mo", "Mo", "Mo", "Mo", "Mo", "Mo", "Mo", "Mo", "Mo", "Mo", "Mo", "Mo", "Mo", "Mo", "Mo", "Mo", "Mo", "Mo", "Mo", "Mo", "Mo", "Mo", "Mo", "Mo", "Mo", "Mo", "Mo", "Mo", "Mo", "Mo", "Mo", "Mo", "Mo", "Mo", "Mo", "Mo", "Mo", "Mo", "Mo", "Mo", "Mo", "Mo", "Mo", "Mo", "Mo", "Mo", "Mo", "Mo", "Mo", "Mo", "Mo", "Mo", "Mo", "Mo", "Mo", "Mo", "Mo", "Mo", "Mo", "Mo", "Mo", "Mo", "Mo", "Mo", "Mo", "Mo", "Mo", "Mo", "Mo", "Mo", "Mo", "Mo", "Mo", "Mo", "Mo", "Mo", "Mo", "Mo", "Mo", "Mo", "Mo", "Mo", "Mo", "Mo", "Mo", "Mo", "Ni"], "cell": [[9.4533, 0.0, 0.0], [0.0, 9.964653, 0.0], [0.0, 0.0, 18.447028]], "positions": [[1.566027, 3.238505, 14.531072], [3.240327, 1.244099, 15.436841], [3.237173, 4.255763, 16.449381], [1.67612, 2.247761, 17.448714], [0.113855, 0.271155, 18.408778], [3.243907, 3.252245, 0.974225], [1.692694, 1.26672, 1.991697], [1.568902, 4.258881, 2.911023], [3.505198, 2.260014, 4.112732], [1.966938, 0.286215, 13.336009], [2.369191, 3.24005, 12.142126], [0.694979, 1.244716, 11.235995], [3.850293, 4.252916, 10.223165], [2.261779, 2.248001, 9.23052], [0.671864, 0.271155, 8.260593], [3.835798, 3.247227, 7.252373], [2.229632, 1.285341, 6.253653], [2.353125, 4.275475, 5.32228], [3.141904, 8.219093, 14.530407], [4.814449, 6.223415, 15.439742], [4.816138, 9.237306, 16.442418], [3.25023, 7.22642, 17.450236], [1.674864, 5.247661, 18.426233], [4.837638, 8.220435, 0.958772], [3.247132, 6.256723, 2.003293], [3.131261, 9.223987, 2.906788], [5.119509, 7.316594, 4.111171], [3.543542, 5.273249, 13.335504], [3.945934, 8.216202, 12.143249], [2.270165, 6.222712, 11.234689], [5.422878, 9.237306, 10.226952], [3.841375, 7.219468, 9.234786], [2.263019, 5.238151, 8.254043], [5.401378, 8.220435, 7.26357], [3.856313, 6.24264, 6.231675], [3.695543, 9.146467, 5.508258], [4.71301, 3.241239, 14.523236], [6.393145, 1.246288, 15.423637], [6.388723, 4.252916, 16.446205], [4.824101, 2.255161, 17.421005], [3.25377, 0.267387, 18.419758], [6.403219, 3.247227, 0.969969], [4.837948, 1.294322, 1.879785], [4.724283, 4.256979, 2.909296], [6.733819, 2.260014, 4.109611], [5.119509, 0.283081, 13.334685], [5.526008, 3.241239, 12.146135], [3.845872, 1.246288, 11.245733], [7.001843, 4.255763, 10.219989], [5.414918, 2.255161, 9.248366], [3.828373, 0.27476, 8.287782], [6.995109, 3.252245, 7.248117], [5.40107, 1.294322, 6.342557], [5.514736, 4.256979, 5.313047], [6.293084, 8.216202, 14.526122], [7.968852, 6.222712, 15.434681], [7.970109, 9.238511, 16.428436], [6.397644, 7.219468, 17.434585], [4.822243, 5.246091, 18.425716], [8.033161, 8.190472, 0.899396], [6.382704, 6.24264, 1.990667], [6.543475, 9.146467, 2.714085], [8.292431, 7.196377, 4.107822], [6.695476, 5.273249, 13.333867], [7.097115, 8.219093, 12.138963], [5.424568, 6.223415, 11.229628], [8.570009, 9.236009, 10.225973], [6.988789, 7.22642, 9.219135], [5.416776, 5.246091, 8.243655], [8.547195, 8.217949, 7.255826], [6.991886, 6.256723, 6.219049], [7.107757, 9.223987, 5.315555], [7.869827, 3.24005, 14.527245], [0.090738, 1.244716, 15.433374], [0.088398, 4.252471, 16.447773], [7.977239, 2.248001, 17.438851], [6.410646, 0.27476, 18.381589], [0.100255, 3.245101, 0.977735], [8.009386, 1.285341, 1.968689], [7.885893, 4.275475, 2.900063], [0.392859, 2.210281, 4.111171], [8.272079, 0.286215, 13.333362], [8.672991, 3.238505, 12.138299], [6.998691, 1.244099, 11.232529], [0.697319, 4.252471, 10.221597], [8.562898, 2.247761, 9.220657], [6.985249, 0.267387, 8.249613], [0.685461, 3.245101, 7.244607], [8.546323, 1.26672, 6.230645], [8.670116, 4.258881, 5.31132], [-0.005214, 8.218451, 14.530825], [1.667393, 6.222136, 15.439031], [1.669007, 9.236009, 16.443397], [0.106271, 7.21934, 17.439389], [7.975999, 5.238151, 18.415328], [1.691821, 8.217949, 0.966516], [0.101232, 6.243785, 1.98628], [0.042065, 9.234823, 2.894784], [1.946586, 7.196377, 4.114521], [0.392859, 5.269606, 13.334685], [0.790932, 8.218451, 12.138546], [8.571625, 6.222136, 11.230339], [2.268907, 9.238511, 10.240934], [0.679447, 7.21934, 9.229982], [8.564154, 5.247661, 8.243138], [2.205855, 8.190472, 7.322946], [0.684486, 6.243785, 6.236062], [0.743654, 9.234823, 5.327558], [5.119509, 0.303808, 4.111171]]}, "relaxed_by_dft_angstrom": {"symbols": ["Mo", "Mo", "Mo", "Mo", "Mo", "Mo", "Mo", "Mo", "Mo", "Mo", "Mo", "Mo", "Mo", "Mo", "Mo", "Mo", "Mo", "Mo", "Mo", "Mo", "Mo", "Mo", "Mo", "Mo", "Mo", "Mo", "Mo", "Mo", "Mo", "Mo", "Mo", "Mo", "Mo", "Mo", "Mo", "Mo", "Mo", "Mo", "Mo", "Mo", "Mo", "Mo", "Mo", "Mo", "Mo", "Mo", "Mo", "Mo", "Mo", "Mo", "Mo", "Mo", "Mo", "Mo", "Mo", "Mo", "Mo", "Mo", "Mo", "Mo", "Mo", "Mo", "Mo", "Mo", "Mo", "Mo", "Mo", "Mo", "Mo", "Mo", "Mo", "Mo", "Mo", "Mo", "Mo", "Mo", "Mo", "Mo", "Mo", "Mo", "Mo", "Mo", "Mo", "Mo", "Mo", "Mo", "Mo", "Mo", "Mo", "Mo", "Mo", "Mo", "Mo", "Mo", "Mo", "Mo", "Mo", "Mo", "Mo", "Mo", "Mo", "Mo", "Mo", "Mo", "Mo", "Mo", "Mo", "Mo", "Ni"], "cell": [[9.4533, 0.0, 0.0], [0.0, 9.964653, 0.0], [0.0, 0.0, 18.447028]], "positions": [[1.563156, 3.241763, 14.528779], [3.242282, 1.243249, 15.431706], [3.232971, 4.254851, 16.450342], [1.67321, 2.24611, 17.444921], [0.110695, 0.269762, 18.40304], [3.241644, 3.250743, 0.975057], [1.691928, 1.265703, 1.984652], [1.571121, 4.253822, 2.915998], [3.50951, 2.251754, 4.122394], [1.966738, 0.288235, 13.33445], [2.371847, 3.243003, 12.145652], [0.69316, 1.247246, 11.238413], [3.852989, 4.25211, 10.224656], [2.263765, 2.245931, 9.234574], [0.675023, 0.269762, 8.26633], [3.840766, 3.244367, 7.250723], [2.229375, 1.285524, 6.258001], [2.352439, 4.273701, 5.326777], [3.139438, 8.217177, 14.529026], [4.816619, 6.221884, 15.441823], [4.810993, 9.236034, 16.434622], [3.247431, 7.224233, 17.450143], [1.67297, 5.242488, 18.427903], [4.831636, 8.217319, 0.956455], [3.246944, 6.25631, 2.007464], [3.143509, 9.244662, 2.909362], [5.119509, 7.361086, 4.111171], [3.543619, 5.277491, 13.335023], [3.947076, 8.212726, 12.144647], [2.268961, 6.221962, 11.235512], [5.428025, 9.236034, 10.234749], [3.843677, 7.215281, 9.229995], [2.266366, 5.237543, 8.256555], [5.407381, 8.217319, 7.265887], [3.862657, 6.234872, 6.220501], [3.684309, 9.148551, 5.533044], [4.709589, 3.245433, 14.519698], [6.395307, 1.247164, 15.415939], [6.386029, 4.25211, 16.444714], [4.822021, 2.252986, 17.414765], [3.252417, 0.267325, 18.411344], [6.398251, 3.244367, 0.97162], [4.837604, 1.292468, 1.868392], [4.719212, 4.250463, 2.913617], [6.729507, 2.251754, 4.099948], [5.119509, 0.279358, 13.334685], [5.529429, 3.245433, 12.149672], [3.843711, 1.247164, 11.253431], [7.006047, 4.254851, 10.219029], [5.416997, 2.252986, 9.254606], [3.832799, 0.272014, 8.302384], [6.997373, 3.250743, 7.247285], [5.401413, 1.292468, 6.35395], [5.519805, 4.250463, 5.308725], [6.291942, 8.212726, 14.524724], [7.970057, 6.221962, 15.433859], [7.966141, 9.237667, 16.420759], [6.39534, 7.215281, 17.439375], [4.82109, 5.244819, 18.428454], [8.022888, 8.191287, 0.895928], [6.376361, 6.234872, 2.001842], [6.554709, 9.148551, 2.689299], [8.290546, 7.20779, 4.10921], [6.695398, 5.277491, 13.334347], [7.09958, 8.217177, 12.140345], [5.422399, 6.221884, 11.227547], [8.575069, 9.234043, 10.230696], [6.991586, 7.224233, 9.219228], [5.417928, 5.244819, 8.240916], [8.548985, 8.217296, 7.25373], [6.992073, 6.25631, 6.214878], [7.095509, 9.244662, 5.312981], [7.86717, 3.243003, 14.523718], [0.092557, 1.247246, 15.430958], [0.084634, 4.252124, 16.446433], [7.975253, 2.245931, 17.434797], [6.406218, 0.272014, 18.366987], [0.096577, 3.245228, 0.97883], [8.009642, 1.285524, 1.964342], [7.886578, 4.273701, 2.895565], [0.392859, 2.206299, 4.111171], [8.272279, 0.288235, 13.334921], [8.675861, 3.241763, 12.140591], [6.996735, 1.243249, 11.237664], [0.701083, 4.252124, 10.222937], [8.565808, 2.24611, 9.224449], [6.986601, 0.267325, 8.258027], [0.68914, 3.245228, 7.243513], [8.54709, 1.265703, 6.237691], [8.667897, 4.253822, 5.306344], [-0.007773, 8.221211, 14.529195], [1.669877, 6.2203, 15.44028], [1.663949, 9.234043, 16.438675], [0.104583, 7.219899, 17.440467], [7.972652, 5.237543, 18.412815], [1.690033, 8.217296, 0.968612], [0.099356, 6.246812, 1.986926], [0.047637, 9.233968, 2.894175], [1.948471, 7.20779, 4.113132], [0.392859, 5.275493, 13.334685], [0.793491, 8.221211, 12.140176], [8.569141, 6.2203, 11.22909], [2.272876, 9.237667, 10.248612], [0.681135, 7.219899, 9.228904], [8.566047, 5.242488, 8.241468], [2.21613, 8.191287, 7.326414], [0.686362, 6.246812, 6.235417], [0.73808, 9.233968, 5.328167], [5.119509, 0.301061, 4.111171]]}}, {"cell": "Σ5(310) tilt boundary with one Ni", "site": "in place of one Mo, 0.3 Å from site 2, with like sites only 2.54 Å apart, 10 neighbours at 2.51–2.96 Å and the next at 3.28", "energy_from_the_grain_eV": -0.763, "k_mesh": [4, 3, 2], "energy_eV": -537356.190676726, "stress_GPa": [[3.8764, 0.0028, 0.366], [0.0028, 2.763, -0.0583], [0.366, -0.0583, 1.2953]], "total_site_moment_bohr_magnetons": 0.0, "start_made_by": "relaxation in the learned potential PET-OMat", "start_angstrom": {"symbols": ["Mo", "Mo", "Mo", "Mo", "Mo", "Mo", "Mo", "Mo", "Mo", "Mo", "Mo", "Mo", "Mo", "Mo", "Mo", "Mo", "Mo", "Mo", "Mo", "Mo", "Mo", "Mo", "Mo", "Mo", "Mo", "Mo", "Mo", "Mo", "Mo", "Mo", "Mo", "Mo", "Mo", "Mo", "Mo", "Mo", "Mo", "Mo", "Mo", "Mo", "Mo", "Mo", "Mo", "Mo", "Mo", "Mo", "Mo", "Mo", "Mo", "Mo", "Mo", "Mo", "Mo", "Mo", "Mo", "Mo", "Mo", "Mo", "Mo", "Mo", "Mo", "Ni", "Mo", "Mo", "Mo", "Mo", "Mo", "Mo", "Mo", "Mo", "Mo", "Mo", "Mo", "Mo", "Mo", "Mo", "Mo", "Mo", "Mo", "Mo", "Mo", "Mo", "Mo", "Mo", "Mo", "Mo", "Mo", "Mo", "Mo", "Mo", "Mo", "Mo", "Mo", "Mo", "Mo", "Mo", "Mo", "Mo", "Mo", "Mo", "Mo", "Mo", "Mo", "Mo", "Mo", "Mo", "Mo", "Mo"], "cell": [[9.4533, 0.0, 0.0], [0.0, 9.964653, 0.0], [0.0, 0.0, 18.447028]], "positions": [[1.556359, 3.227484, 14.537717], [3.229556, 1.233769, 15.463493], [3.226913, 4.24331, 16.468179], [1.661358, 2.236069, 17.473271], [0.084606, 0.261852, 18.441199], [3.23165, 3.230529, 1.003975], [1.669647, 1.258273, 2.015064], [1.559744, 4.256654, 2.913979], [3.548322, 2.212186, 4.106784], [1.96879, 0.28351, 13.340458], [2.377949, 3.234875, 12.138299], [0.707518, 1.239614, 11.217949], [3.862277, 4.2521, 10.212005], [2.277456, 2.243471, 9.209782], [0.69447, 0.261083, 8.22675], [3.856403, 3.243997, 7.232611], [2.26315, 1.270533, 6.226588], [2.374354, 4.253582, 5.309426], [3.133222, 8.215927, 14.537269], [4.803222, 6.216901, 15.459869], [4.804926, 9.225835, 16.475758], [3.228054, 7.21672, 17.459576], [1.655681, 5.24551, 18.438388], [4.810088, 8.208906, 1.008092], [3.234783, 6.249703, 2.003177], [3.162396, 9.226688, 2.911945], [5.121659, 7.249422, 4.125564], [3.544529, 5.262564, 13.341824], [3.957266, 8.218872, 12.138876], [2.285195, 6.224068, 11.221722], [5.436885, 9.233894, 10.20963], [3.855954, 7.227434, 9.204677], [2.279088, 5.247937, 8.235105], [5.431029, 8.234149, 7.21879], [3.856214, 6.256838, 6.206843], [3.906928, 9.24306, 5.329345], [4.707872, 3.228429, 14.541711], [6.376713, 1.229924, 15.477601], [6.374814, 4.242764, 16.470401], [4.810976, 2.22964, 17.487921], [3.244609, 0.257426, 18.457125], [6.374665, 3.233185, 1.008788], [4.853188, 1.224929, 2.057802], [4.708376, 4.268263, 2.918518], [6.694, 2.226288, 4.088993], [5.12133, 0.286862, 13.341924], [5.53055, 3.236472, 12.13899], [3.85976, 1.241224, 11.223349], [7.013342, 4.252548, 10.209304], [5.430558, 2.244514, 9.208731], [3.850623, 0.266983, 8.240014], [7.008891, 3.237965, 7.230117], [5.419615, 1.266379, 6.223439], [5.525463, 4.254595, 5.307965], [6.280257, 8.217061, 14.537412], [7.950033, 6.21752, 15.456483], [7.953468, 9.231806, 16.460507], [6.381774, 7.222183, 17.472781], [4.808419, 5.240485, 18.448235], [7.99104, 8.207941, 0.95979], [6.389276, 6.294019, 2.027283], [6.454832, 9.191014, 2.776187], [8.256638, 7.203552, 4.111055], [6.694588, 5.264353, 13.337787], [7.107417, 8.218528, 12.136681], [5.437311, 6.224534, 11.219572], [8.585723, 9.229415, 10.200439], [7.006384, 7.22993, 9.197511], [5.431093, 5.253301, 8.229494], [8.556171, 8.230764, 7.192416], [6.997799, 6.256326, 6.209217], [7.024364, 9.257557, 5.201379], [7.853737, 3.229743, 14.536047], [0.073909, 1.235044, 15.456341], [0.072769, 4.244351, 16.461822], [7.959215, 2.237665, 17.471999], [6.389268, 0.238933, 18.492233], [0.085128, 3.243272, 0.991398], [7.982347, 1.28552, 2.007884], [7.858199, 4.261359, 2.913755], [0.389277, 2.219049, 4.110183], [8.26923, 0.284725, 13.336394], [8.679845, 3.233161, 12.136911], [7.010265, 1.239723, 11.213988], [0.710165, 4.250632, 10.209353], [8.580166, 2.240992, 9.200852], [7.00235, 0.257743, 8.209612], [0.702895, 3.236926, 7.229289], [8.547875, 1.243508, 6.197655], [8.673492, 4.251497, 5.306381], [-0.022614, 8.215803, 14.532316], [1.651275, 6.217422, 15.448281], [1.654747, 9.230016, 16.467382], [0.087757, 7.218826, 17.453492], [7.952493, 5.238225, 18.442512], [1.665918, 8.221812, 0.997525], [0.08171, 6.250868, 1.994153], [-0.029618, 9.231661, 2.900091], [1.952858, 7.203097, 4.109195], [0.393031, 5.261317, 13.337359], [0.803732, 8.217548, 12.135824], [8.586877, 6.223309, 11.218127], [2.283539, 9.232638, 10.212211], [0.700908, 7.225599, 9.207048], [8.580417, 5.252757, 8.228542], [2.267946, 8.220225, 7.234214], [0.700319, 6.24992, 6.221825], [0.782766, 9.237935, 5.299012]]}, "relaxed_by_dft_angstrom": {"symbols": ["Mo", "Mo", "Mo", "Mo", "Mo", "Mo", "Mo", "Mo", "Mo", "Mo", "Mo", "Mo", "Mo", "Mo", "Mo", "Mo", "Mo", "Mo", "Mo", "Mo", "Mo", "Mo", "Mo", "Mo", "Mo", "Mo", "Mo", "Mo", "Mo", "Mo", "Mo", "Mo", "Mo", "Mo", "Mo", "Mo", "Mo", "Mo", "Mo", "Mo", "Mo", "Mo", "Mo", "Mo", "Mo", "Mo", "Mo", "Mo", "Mo", "Mo", "Mo", "Mo", "Mo", "Mo", "Mo", "Mo", "Mo", "Mo", "Mo", "Mo", "Mo", "Ni", "Mo", "Mo", "Mo", "Mo", "Mo", "Mo", "Mo", "Mo", "Mo", "Mo", "Mo", "Mo", "Mo", "Mo", "Mo", "Mo", "Mo", "Mo", "Mo", "Mo", "Mo", "Mo", "Mo", "Mo", "Mo", "Mo", "Mo", "Mo", "Mo", "Mo", "Mo", "Mo", "Mo", "Mo", "Mo", "Mo", "Mo", "Mo", "Mo", "Mo", "Mo", "Mo", "Mo", "Mo", "Mo", "Mo"], "cell": [[9.4533, 0.0, 0.0], [0.0, 9.964653, 0.0], [0.0, 0.0, 18.447028]], "positions": [[1.556651, 3.230325, 14.541179], [3.230562, 1.237102, 15.465503], [3.223568, 4.244649, 16.46784], [1.658018, 2.237178, 17.47546], [0.08286, 0.262948, 18.441241], [3.228678, 3.235389, 1.008593], [1.671742, 1.256823, 2.015348], [1.556095, 4.258609, 2.918013], [3.541119, 2.216735, 4.105456], [1.967495, 0.285462, 13.341041], [2.380487, 3.234285, 12.140004], [0.707525, 1.239721, 11.214962], [3.864269, 4.252206, 10.210553], [2.280268, 2.243075, 9.210095], [0.696877, 0.261035, 8.222586], [3.859423, 3.242591, 7.230655], [2.258647, 1.272126, 6.222614], [2.37471, 4.251038, 5.31058], [3.134448, 8.219139, 14.53757], [4.804899, 6.217841, 15.461435], [4.80195, 9.228907, 16.472525], [3.227474, 7.219941, 17.460483], [1.653201, 5.245341, 18.440552], [4.804217, 8.217652, 1.018457], [3.235637, 6.255783, 1.995835], [3.146586, 9.226908, 2.92021], [5.132176, 7.270893, 4.139749], [3.542639, 5.264448, 13.344201], [3.961995, 8.216086, 12.141696], [2.28308, 6.221448, 11.220939], [5.439437, 9.23376, 10.212351], [3.859422, 7.228717, 9.200159], [2.27943, 5.2527, 8.236886], [5.437902, 8.233926, 7.221937], [3.857713, 6.253628, 6.197239], [3.921537, 9.246689, 5.313893], [4.706401, 3.229474, 14.539865], [6.37797, 1.231453, 15.482631], [6.370775, 4.247309, 16.46558], [4.80645, 2.227839, 17.490896], [3.241983, 0.256747, 18.461084], [6.36733, 3.24009, 1.011317], [4.865604, 1.213855, 2.073045], [4.705073, 4.278738, 2.925279], [6.677803, 2.197544, 4.075626], [5.120864, 0.287581, 13.340477], [5.532885, 3.237399, 12.139845], [3.859244, 1.238438, 11.220761], [7.016108, 4.252063, 10.207095], [5.43466, 2.244658, 9.211334], [3.850418, 0.267627, 8.236532], [7.011219, 3.240793, 7.228452], [5.411046, 1.271275, 6.229822], [5.526854, 4.2452, 5.310546], [6.278302, 8.217979, 14.535503], [7.951962, 6.216868, 15.456916], [7.95224, 9.233377, 16.454395], [6.379078, 7.224459, 17.472582], [4.805191, 5.242075, 18.447946], [7.985749, 8.204733, 0.954434], [6.389747, 6.298347, 2.023823], [6.508276, 9.161138, 2.761986], [8.251775, 7.191067, 4.118061], [6.695118, 5.263605, 13.333701], [7.109417, 8.218012, 12.139164], [5.434556, 6.222223, 11.216502], [8.589763, 9.226944, 10.200291], [7.008843, 7.229623, 9.198894], [5.430706, 5.253045, 8.22884], [8.564379, 8.233125, 7.189651], [6.991392, 6.254681, 6.211178], [7.020628, 9.258839, 5.219232], [7.849271, 3.22826, 14.532866], [0.079444, 1.238691, 15.456497], [0.069999, 4.244113, 16.458297], [7.955672, 2.2389, 17.470121], [6.386646, 0.246186, 18.4935], [0.082081, 3.242624, 0.994836], [7.976336, 1.276397, 1.999636], [7.852874, 4.254096, 2.91501], [0.379117, 2.225271, 4.106608], [8.270925, 0.287898, 13.335941], [8.683965, 3.233106, 12.140073], [7.011309, 1.23944, 11.214224], [0.712943, 4.250448, 10.209426], [8.583524, 2.239444, 9.203534], [7.005579, 0.264985, 8.216184], [0.705393, 3.236069, 7.22808], [8.545605, 1.24955, 6.192098], [8.670441, 4.248417, 5.301188], [-0.026878, 8.217991, 14.530542], [1.655698, 6.218842, 15.449836], [1.652892, 9.230755, 16.464206], [0.086233, 7.218966, 17.451818], [7.951784, 5.23968, 18.44386], [1.661458, 8.221614, 0.999561], [0.078889, 6.251087, 1.996294], [-0.052061, 9.225887, 2.907193], [1.953439, 7.190088, 4.113801], [0.395036, 5.260232, 13.332489], [0.806483, 8.217836, 12.13636], [8.586182, 6.221622, 11.216451], [2.285596, 9.230995, 10.214146], [0.704607, 7.225628, 9.205985], [8.580385, 5.251336, 8.228495], [2.272526, 8.221957, 7.228472], [0.701888, 6.2494, 6.221641], [0.795939, 9.237676, 5.291715]]}}, {"cell": "Σ5(310) tilt boundary with one Ni", "site": "in place of one Mo, 0.2 Å from site 3, 13 neighbours at 2.58–3.20 Å and the next at 4.17", "energy_from_the_grain_eV": -0.45, "k_mesh": [4, 3, 2], "energy_eV": -537355.8835691757, "stress_GPa": [[4.0883, -0.1318, -0.0631], [-0.1318, 2.6994, 0.2529], [-0.0631, 0.2529, 1.0053]], "total_site_moment_bohr_magnetons": 0.0, "start_made_by": "relaxation in the learned potential PET-OMat", "start_angstrom": {"symbols": ["Mo", "Mo", "Mo", "Mo", "Mo", "Mo", "Mo", "Mo", "Mo", "Mo", "Mo", "Mo", "Mo", "Mo", "Mo", "Mo", "Mo", "Mo", "Mo", "Mo", "Mo", "Mo", "Mo", "Mo", "Mo", "Mo", "Mo", "Mo", "Mo", "Mo", "Mo", "Mo", "Mo", "Mo", "Mo", "Mo", "Mo", "Mo", "Mo", "Mo", "Mo", "Mo", "Ni", "Mo", "Mo", "Mo", "Mo", "Mo", "Mo", "Mo", "Mo", "Mo", "Mo", "Mo", "Mo", "Mo", "Mo", "Mo", "Mo", "Mo", "Mo", "Mo", "Mo", "Mo", "Mo", "Mo", "Mo", "Mo", "Mo", "Mo", "Mo", "Mo", "Mo", "Mo", "Mo", "Mo", "Mo", "Mo", "Mo", "Mo", "Mo", "Mo", "Mo", "Mo", "Mo", "Mo", "Mo", "Mo", "Mo", "Mo", "Mo", "Mo", "Mo", "Mo", "Mo", "Mo", "Mo", "Mo", "Mo", "Mo", "Mo", "Mo", "Mo", "Mo", "Mo", "Mo", "Mo", "Mo"], "cell": [[9.4533, 0.0, 0.0], [0.0, 9.964653, 0.0], [0.0, 0.0, 18.447028]], "positions": [[1.549991, 3.237802, 14.534007], [3.215696, 1.245155, 15.463979], [3.213147, 4.259952, 16.461673], [1.641262, 2.251075, 17.462286], [0.064216, 0.273632, 18.44494], [3.194404, 3.267243, 0.978301], [1.665978, 1.280852, 1.989371], [1.548072, 4.25206, 2.905868], [3.56244, 2.129728, 4.119001], [1.971013, 0.284869, 13.339975], [2.390548, 3.228496, 12.138902], [0.719927, 1.232796, 11.218937], [3.877582, 4.238511, 10.209671], [2.298228, 2.230661, 9.205977], [0.720171, 0.252135, 8.234169], [3.88081, 3.222249, 7.221995], [2.29799, 1.251465, 6.216216], [2.417308, 4.212297, 5.279549], [3.12665, 8.224776, 14.541464], [4.79009, 6.227693, 15.454785], [4.78757, 9.241772, 16.467716], [3.216913, 7.236036, 17.473169], [1.633272, 5.265999, 18.435609], [4.77822, 8.252008, 1.001305], [3.230512, 6.250074, 2.017146], [3.113739, 9.275507, 2.927896], [5.116478, 7.19995, 4.101503], [3.545275, 5.263721, 13.33751], [3.967511, 8.211184, 12.143254], [2.29649, 6.213137, 11.217404], [5.45227, 9.222766, 10.213961], [3.873694, 7.213215, 9.211992], [2.300549, 5.228729, 8.226417], [5.451708, 8.20682, 7.234708], [3.874117, 6.230344, 6.226833], [3.951862, 9.200809, 5.314434], [4.701043, 3.234697, 14.545999], [6.364125, 1.244737, 15.459602], [6.36255, 4.258871, 16.458754], [4.792554, 2.24063, 17.500038], [3.217402, 0.271014, 18.452795], [6.379324, 3.265079, 0.970638], [4.831505, 1.382645, 1.912366], [4.70357, 4.184683, 2.888693], [6.702259, 2.233099, 4.131794], [5.120435, 0.2869, 13.339414], [5.540617, 3.22938, 12.141801], [3.871029, 1.232437, 11.218409], [7.027878, 4.23945, 10.21053], [5.449957, 2.231452, 9.20431], [3.873461, 0.249683, 8.231102], [7.029198, 3.229198, 7.224309], [5.442106, 1.247903, 6.20633], [5.545048, 4.250349, 5.29269], [6.273941, 8.223369, 14.538749], [7.9407, 6.229145, 15.452562], [7.943811, 9.236013, 16.460972], [6.365781, 7.233378, 17.468345], [4.788833, 5.261864, 18.442846], [7.923759, 8.237392, 1.009293], [6.367339, 6.265695, 2.011197], [6.191422, 9.294015, 2.936387], [8.262593, 7.202459, 4.102907], [6.694621, 5.26633, 13.336379], [7.118294, 8.211855, 12.142386], [5.446673, 6.214828, 11.218213], [8.602844, 9.223765, 10.210999], [7.025636, 7.214452, 9.210735], [5.451075, 5.231182, 8.231949], [8.599026, 8.20839, 7.227632], [7.025989, 6.23878, 6.22385], [7.10044, 9.22192, 5.286717], [7.847856, 3.238687, 14.533721], [0.064139, 1.245233, 15.458183], [0.061598, 4.257934, 16.461617], [7.939902, 2.250912, 17.462708], [6.376656, 0.255998, 18.431796], [0.058541, 3.246095, 0.988741], [7.904114, 1.27594, 1.989908], [7.845569, 4.251893, 2.904151], [0.394339, 2.213828, 4.105666], [8.270704, 0.285073, 13.338392], [8.69259, 3.228666, 12.138165], [7.02115, 1.233553, 11.218299], [0.725804, 4.239379, 10.209135], [8.600141, 2.232913, 9.205599], [7.02364, 0.252855, 8.229278], [0.729234, 3.226785, 7.223262], [8.595524, 1.254486, 6.216495], [8.702142, 4.247975, 5.29761], [-0.026396, 8.222705, 14.534438], [1.640457, 6.22951, 15.450671], [1.635262, 9.23839, 16.465385], [0.064486, 7.239279, 17.467826], [7.943656, 5.263442, 18.435722], [1.63237, 8.235023, 1.003605], [0.069196, 6.261125, 2.001204], [-0.045505, 9.260094, 2.916593], [1.964892, 7.198412, 4.112212], [0.393206, 5.264715, 13.337253], [0.816922, 8.210389, 12.141855], [8.59787, 6.214987, 11.217751], [2.30108, 9.222747, 10.213867], [0.722431, 7.214105, 9.20886], [8.602392, 5.232945, 8.230028], [2.292786, 8.203649, 7.238183], [0.727278, 6.233981, 6.221875], [0.805198, 9.222541, 5.308459]]}, "relaxed_by_dft_angstrom": {"symbols": ["Mo", "Mo", "Mo", "Mo", "Mo", "Mo", "Mo", "Mo", "Mo", "Mo", "Mo", "Mo", "Mo", "Mo", "Mo", "Mo", "Mo", "Mo", "Mo", "Mo", "Mo", "Mo", "Mo", "Mo", "Mo", "Mo", "Mo", "Mo", "Mo", "Mo", "Mo", "Mo", "Mo", "Mo", "Mo", "Mo", "Mo", "Mo", "Mo", "Mo", "Mo", "Mo", "Ni", "Mo", "Mo", "Mo", "Mo", "Mo", "Mo", "Mo", "Mo", "Mo", "Mo", "Mo", "Mo", "Mo", "Mo", "Mo", "Mo", "Mo", "Mo", "Mo", "Mo", "Mo", "Mo", "Mo", "Mo", "Mo", "Mo", "Mo", "Mo", "Mo", "Mo", "Mo", "Mo", "Mo", "Mo", "Mo", "Mo", "Mo", "Mo", "Mo", "Mo", "Mo", "Mo", "Mo", "Mo", "Mo", "Mo", "Mo", "Mo", "Mo", "Mo", "Mo", "Mo", "Mo", "Mo", "Mo", "Mo", "Mo", "Mo", "Mo", "Mo", "Mo", "Mo", "Mo", "Mo", "Mo"], "cell": [[9.4533, 0.0, 0.0], [0.0, 9.964653, 0.0], [0.0, 0.0, 18.447028]], "positions": [[1.545987, 3.245054, 14.532032], [3.213374, 1.251067, 15.462985], [3.209333, 4.264746, 16.460016], [1.637217, 2.259931, 17.459082], [0.064234, 0.279436, 18.442803], [3.189331, 3.270878, 0.98216], [1.672944, 1.291068, 1.981725], [1.552607, 4.248631, 2.912247], [3.577886, 2.092872, 4.118634], [1.967366, 0.283637, 13.338322], [2.393794, 3.226201, 12.141058], [0.718882, 1.229874, 11.217954], [3.881421, 4.233826, 10.208928], [2.303208, 2.224788, 9.205009], [0.723359, 0.247358, 8.236588], [3.888627, 3.216455, 7.218971], [2.297299, 1.242135, 6.214897], [2.422515, 4.189669, 5.274918], [3.128521, 8.228527, 14.543466], [4.790342, 6.233988, 15.454618], [4.783739, 9.249022, 16.469513], [3.212067, 7.241051, 17.477055], [1.630832, 5.272145, 18.436798], [4.76982, 8.271866, 1.007505], [3.232486, 6.250955, 2.021887], [3.102259, 9.288299, 2.947691], [5.11911, 7.211856, 4.089857], [3.540428, 5.266222, 13.337709], [3.971422, 8.208543, 12.145735], [2.295916, 6.20708, 11.213425], [5.454738, 9.219531, 10.215015], [3.876371, 7.207962, 9.210872], [2.304646, 5.222338, 8.221119], [5.454396, 8.199923, 7.237521], [3.872935, 6.223775, 6.218003], [3.947826, 9.188947, 5.319269], [4.696778, 3.238012, 14.54556], [6.361624, 1.251203, 15.455873], [6.357805, 4.263271, 16.456047], [4.79101, 2.247915, 17.495605], [3.2151, 0.276809, 18.456043], [6.364882, 3.269062, 0.978123], [4.83586, 1.386515, 1.869557], [4.706665, 4.171971, 2.892639], [6.714856, 2.224529, 4.126698], [5.117038, 0.283381, 13.337497], [5.542519, 3.229738, 12.142182], [3.870376, 1.227973, 11.216765], [7.03101, 4.235278, 10.21089], [5.454301, 2.227652, 9.204001], [3.876802, 0.24536, 8.229973], [7.034577, 3.226903, 7.22491], [5.444424, 1.239831, 6.202919], [5.546054, 4.2481, 5.296114], [6.273714, 8.228921, 14.540627], [7.940274, 6.235642, 15.454637], [7.939113, 9.242316, 16.460183], [6.360228, 7.235889, 17.469899], [4.78639, 5.270246, 18.448442], [7.918511, 8.244452, 1.011695], [6.370968, 6.272668, 2.009136], [6.17507, 9.311141, 2.957463], [8.25441, 7.202712, 4.102211], [6.69054, 5.270675, 13.33439], [7.122296, 8.210602, 12.146467], [5.445751, 6.210824, 11.214975], [8.604731, 9.219969, 10.213003], [7.029285, 7.211856, 9.2122], [5.454687, 5.227976, 8.230596], [8.602326, 8.202909, 7.230145], [7.026242, 6.232722, 6.226381], [7.098715, 9.218624, 5.293241], [7.844959, 3.24429, 14.532659], [0.062941, 1.251623, 15.456871], [0.056303, 4.265948, 16.460032], [7.935015, 2.256582, 17.462391], [6.378444, 0.263284, 18.427167], [0.051917, 3.250362, 0.983911], [7.904653, 1.283465, 1.988884], [7.847563, 4.252353, 2.904764], [0.403763, 2.201537, 4.101018], [8.268996, 0.284803, 13.334224], [8.694728, 3.228154, 12.139478], [7.02011, 1.230643, 11.2178], [0.72932, 4.235811, 10.210651], [8.604477, 2.230194, 9.206323], [7.028548, 0.251262, 8.230726], [0.736992, 3.223704, 7.222176], [8.598469, 1.251658, 6.220803], [8.717334, 4.238805, 5.291126], [-0.027034, 8.225423, 14.537443], [1.640697, 6.23382, 15.452272], [1.63026, 9.243979, 16.459828], [0.06264, 7.246484, 17.470788], [7.940442, 5.270004, 18.436989], [1.630762, 8.241671, 1.008095], [0.071449, 6.265623, 2.001634], [-0.05246, 9.258587, 2.919892], [1.958707, 7.195717, 4.116321], [0.38745, 5.272726, 13.338438], [0.821133, 8.205356, 12.146759], [8.596286, 6.210647, 11.214012], [2.30247, 9.218123, 10.215852], [0.725454, 7.209879, 9.20983], [8.60619, 5.22978, 8.227954], [2.295241, 8.197715, 7.240811], [0.72877, 6.229991, 6.220281], [0.798602, 9.215488, 5.311449]]}}, {"cell": "clean Σ5(210) tilt boundary", "k_mesh": [4, 5, 2], "energy_eV": -417259.3642981963, "stress_GPa": [[2.1112, -0.0, -0.0], [-0.0, 2.8849, 0.6803], [-0.0, 0.6803, 0.0646]], "total_site_moment_bohr_magnetons": 0.0, "start_made_by": "relaxation in the learned potential PET-OMat", "start_angstrom": {"symbols": ["Mo", "Mo", "Mo", "Mo", "Mo", "Mo", "Mo", "Mo", "Mo", "Mo", "Mo", "Mo", "Mo", "Mo", "Mo", "Mo", "Mo", "Mo", "Mo", "Mo", "Mo", "Mo", "Mo", "Mo", "Mo", "Mo", "Mo", "Mo", "Mo", "Mo", "Mo", "Mo", "Mo", "Mo", "Mo", "Mo", "Mo", "Mo", "Mo", "Mo", "Mo", "Mo", "Mo", "Mo", "Mo", "Mo", "Mo", "Mo", "Mo", "Mo", "Mo", "Mo", "Mo", "Mo", "Mo", "Mo", "Mo", "Mo", "Mo", "Mo", "Mo", "Mo", "Mo", "Mo", "Mo", "Mo", "Mo", "Mo", "Mo", "Mo", "Mo", "Mo", "Mo", "Mo", "Mo", "Mo", "Mo", "Mo", "Mo", "Mo", "Mo", "Mo", "Mo", "Mo"], "cell": [[9.4533, 0.0, 0.0], [0.0, 7.046074, -0.0], [0.0, -3.053299, 20.233088]], "positions": [[2.997783, 3.640136, 15.778866], [1.420515, 1.489416, 16.31053], [2.972782, -0.55738, 17.06934], [1.408091, 4.330616, 17.81642], [2.986838, 2.212335, 18.487894], [1.411616, 0.116367, 19.184777], [2.984653, -1.9943, 19.892651], [1.409103, 5.977842, 0.371061], [2.987166, 3.867176, 1.078935], [1.411288, 1.771207, 1.775817], [2.983641, -0.347074, 2.447291], [1.397232, 4.540922, 3.194372], [2.996065, 2.494126, 3.953182], [1.422233, 0.343406, 4.484846], [1.345103, -1.209489, 15.034734], [1.476311, 3.193314, 13.77445], [9.368434, 0.974636, 13.608447], [1.586668, -1.137845, 12.573951], [9.403434, 3.758377, 11.776877], [1.529087, 1.619054, 11.233586], [9.423526, -0.430827, 10.546249], [1.545776, 4.414369, 9.717463], [9.406837, 2.364488, 9.030125], [1.525684, 0.225165, 8.486834], [0.011118, 5.121387, 7.689761], [1.490684, 3.008906, 6.655264], [9.354061, 0.790228, 6.489261], [2.920653, 5.193031, 5.228978], [6.148883, 3.640136, 15.778866], [4.571615, 1.489416, 16.31053], [6.123882, -0.55738, 17.06934], [4.559191, 4.330616, 17.81642], [6.137938, 2.212335, 18.487894], [4.562716, 0.116367, 19.184777], [6.135753, -1.9943, 19.892651], [4.560203, 5.977842, 0.371061], [6.138266, 3.867176, 1.078935], [4.562388, 1.771207, 1.775817], [6.134741, -0.347074, 2.447291], [4.548332, 4.540922, 3.194372], [6.147165, 2.494126, 3.953182], [4.573333, 0.343406, 4.484846], [4.496203, -1.209489, 15.034734], [4.627411, 3.193314, 13.77445], [3.066234, 0.974636, 13.608447], [4.737768, -1.137845, 12.573951], [3.101234, 3.758377, 11.776877], [4.680187, 1.619054, 11.233586], [3.121326, -0.430827, 10.546249], [4.696876, 4.414369, 9.717463], [3.104637, 2.364488, 9.030125], [4.676784, 0.225165, 8.486834], [3.162218, 5.121387, 7.689761], [4.641784, 3.008906, 6.655264], [3.051861, 0.790228, 6.489261], [6.071753, 5.193031, 5.228978], [9.299983, 3.640136, 15.778866], [7.722715, 1.489416, 16.31053], [9.274982, -0.55738, 17.06934], [7.710291, 4.330616, 17.81642], [9.289038, 2.212335, 18.487894], [7.713816, 0.116367, 19.184777], [9.286853, -1.9943, 19.892651], [7.711303, 5.977842, 0.371061], [9.289366, 3.867176, 1.078935], [7.713488, 1.771207, 1.775817], [9.285841, -0.347074, 2.447291], [7.699432, 4.540922, 3.194372], [9.298265, 2.494126, 3.953182], [7.724433, 0.343406, 4.484846], [7.647303, -1.209489, 15.034734], [7.778511, 3.193314, 13.77445], [6.217334, 0.974636, 13.608447], [7.888868, -1.137845, 12.573951], [6.252334, 3.758377, 11.776877], [7.831287, 1.619054, 11.233586], [6.272426, -0.430827, 10.546249], [7.847976, 4.414369, 9.717463], [6.255737, 2.364488, 9.030125], [7.827884, 0.225165, 8.486834], [6.313318, 5.121387, 7.689761], [7.792884, 3.008906, 6.655264], [6.202961, 0.790228, 6.489261], [9.222853, 5.193031, 5.228978]]}, "relaxed_by_dft_angstrom": {"symbols": ["Mo", "Mo", "Mo", "Mo", "Mo", "Mo", "Mo", "Mo", "Mo", "Mo", "Mo", "Mo", "Mo", "Mo", "Mo", "Mo", "Mo", "Mo", "Mo", "Mo", "Mo", "Mo", "Mo", "Mo", "Mo", "Mo", "Mo", "Mo", "Mo", "Mo", "Mo", "Mo", "Mo", "Mo", "Mo", "Mo", "Mo", "Mo", "Mo", "Mo", "Mo", "Mo", "Mo", "Mo", "Mo", "Mo", "Mo", "Mo", "Mo", "Mo", "Mo", "Mo", "Mo", "Mo", "Mo", "Mo", "Mo", "Mo", "Mo", "Mo", "Mo", "Mo", "Mo", "Mo", "Mo", "Mo", "Mo", "Mo", "Mo", "Mo", "Mo", "Mo", "Mo", "Mo", "Mo", "Mo", "Mo", "Mo", "Mo", "Mo", "Mo", "Mo", "Mo", "Mo"], "cell": [[9.4533, 0.0, 0.0], [0.0, 7.046074, 0.0], [0.0, -3.053299, 20.233088]], "positions": [[2.954539, 3.603822, 15.80185], [1.395892, 1.450351, 16.31299], [2.915157, -0.58458, 17.067866], [1.364966, 4.325785, 17.814678], [2.950247, 2.198098, 18.488725], [1.375812, 0.106427, 19.184645], [2.944017, -1.994581, 19.902513], [1.368467, 5.978123, 0.361198], [2.951362, 3.877115, 1.079066], [1.374697, 1.785444, 1.774987], [2.940516, -0.342243, 2.449033], [1.339607, 4.568123, 3.195846], [2.971442, 2.533191, 3.950722], [1.378989, 0.37972, 4.461862], [1.226199, -1.214053, 15.004457], [1.498674, 3.257589, 13.785637], [9.393061, 1.011698, 13.588055], [1.709827, -1.13447, 12.574357], [9.481789, 3.753177, 11.771745], [1.596245, 1.622353, 11.228971], [9.508416, -0.436899, 10.548384], [1.630666, 4.420441, 9.715327], [9.473995, 2.361189, 9.034741], [1.604039, 0.230365, 8.491966], [0.134277, 5.118012, 7.689355], [1.515311, 2.971844, 6.675657], [9.376424, 0.725953, 6.478075], [2.801749, 5.197595, 5.259254], [6.105639, 3.603822, 15.80185], [4.546992, 1.450351, 16.31299], [6.066257, -0.58458, 17.067866], [4.516066, 4.325785, 17.814678], [6.101347, 2.198098, 18.488725], [4.526912, 0.106427, 19.184645], [6.095117, -1.994581, 19.902513], [4.519567, 5.978123, 0.361198], [6.102462, 3.877115, 1.079066], [4.525797, 1.785444, 1.774987], [6.091616, -0.342243, 2.449033], [4.490707, 4.568123, 3.195846], [6.122542, 2.533191, 3.950722], [4.530089, 0.37972, 4.461862], [4.377299, -1.214053, 15.004457], [4.649774, 3.257589, 13.785637], [3.090861, 1.011698, 13.588055], [4.860927, -1.13447, 12.574357], [3.179589, 3.753177, 11.771745], [4.747345, 1.622353, 11.228971], [3.206216, -0.436899, 10.548384], [4.781766, 4.420441, 9.715327], [3.171795, 2.361189, 9.034741], [4.755139, 0.230365, 8.491966], [3.285377, 5.118012, 7.689355], [4.666411, 2.971844, 6.675657], [3.074224, 0.725953, 6.478075], [5.952849, 5.197595, 5.259254], [9.256739, 3.603822, 15.80185], [7.698092, 1.450351, 16.31299], [9.217357, -0.58458, 17.067866], [7.667166, 4.325785, 17.814678], [9.252447, 2.198098, 18.488725], [7.678012, 0.106427, 19.184645], [9.246217, -1.994581, 19.902513], [7.670667, 5.978123, 0.361198], [9.253562, 3.877115, 1.079066], [7.676897, 1.785444, 1.774987], [9.242716, -0.342243, 2.449033], [7.641807, 4.568123, 3.195846], [9.273642, 2.533191, 3.950722], [7.681189, 0.37972, 4.461862], [7.528399, -1.214053, 15.004457], [7.800874, 3.257589, 13.785637], [6.241961, 1.011698, 13.588055], [8.012027, -1.13447, 12.574357], [6.330689, 3.753177, 11.771745], [7.898445, 1.622353, 11.228971], [6.357316, -0.436899, 10.548384], [7.932866, 4.420441, 9.715327], [6.322895, 2.361189, 9.034741], [7.906239, 0.230365, 8.491966], [6.436477, 5.118012, 7.689355], [7.817511, 2.971844, 6.675657], [6.225324, 0.725953, 6.478075], [9.103949, 5.197595, 5.259254]]}}, {"cell": "Σ5(210) tilt boundary with one Ni", "site": "in place of one Mo, 0.2 Å from site 1, 12 neighbours at 2.45–3.24 Å and the next at 4.16", "energy_from_the_grain_eV": -1.748, "k_mesh": [4, 5, 2], "energy_eV": -418137.8050616054, "stress_GPa": [[2.8359, 0.088, -0.313], [0.088, 3.6662, 0.2059], [-0.313, 0.2059, 1.8754]], "total_site_moment_bohr_magnetons": 0.0, "start_made_by": "relaxation in the learned potential PET-OMat", "start_angstrom": {"symbols": ["Mo", "Mo", "Mo", "Mo", "Mo", "Mo", "Mo", "Mo", "Mo", "Mo", "Mo", "Mo", "Mo", "Mo", "Mo", "Mo", "Mo", "Mo", "Mo", "Mo", "Mo", "Mo", "Mo", "Mo", "Mo", "Mo", "Ni", "Mo", "Mo", "Mo", "Mo", "Mo", "Mo", "Mo", "Mo", "Mo", "Mo", "Mo", "Mo", "Mo", "Mo", "Mo", "Mo", "Mo", "Mo", "Mo", "Mo", "Mo", "Mo", "Mo", "Mo", "Mo", "Mo", "Mo", "Mo", "Mo", "Mo", "Mo", "Mo", "Mo", "Mo", "Mo", "Mo", "Mo", "Mo", "Mo", "Mo", "Mo", "Mo", "Mo", "Mo", "Mo", "Mo", "Mo", "Mo", "Mo", "Mo", "Mo", "Mo", "Mo", "Mo", "Mo", "Mo", "Mo"], "cell": [[9.4533, 0.0, 0.0], [0.0, 7.046074, 0.0], [0.0, -3.053299, 20.233088]], "positions": [[2.944391, 3.572197, 15.819769], [1.383762, 1.416722, 16.320125], [2.885052, -0.624779, 17.090145], [1.339923, 4.290179, 17.835521], [2.923904, 2.159268, 18.506474], [1.346732, 0.068025, 19.209268], [2.910587, -2.036514, 19.929544], [1.331637, 5.936195, 0.395101], [2.912841, 3.837476, 1.100617], [1.335335, 1.73794, 1.817928], [2.896316, -0.386118, 2.478088], [1.285752, 4.527175, 3.243598], [2.917983, 2.48309, 3.960062], [1.330797, 0.335365, 4.547283], [1.176316, -1.216612, 14.995455], [1.522894, 3.280864, 13.78393], [9.429339, 1.033023, 13.552027], [1.775276, -1.103047, 12.569437], [9.536202, 3.774903, 11.744889], [1.648457, 1.656574, 11.203545], [9.570702, -0.387445, 10.512725], [1.697452, 4.462256, 9.699872], [9.526155, 2.397841, 8.920353], [1.655698, 0.297438, 8.465084], [0.253816, 5.224864, 7.706604], [1.51515, 3.072338, 6.652618], [9.381864, 0.857637, 6.484312], [2.716206, 5.19562, 5.284289], [6.099459, 3.573456, 15.820007], [4.535854, 1.416736, 16.318479], [6.03974, -0.624332, 17.087297], [4.492639, 4.290863, 17.830262], [6.076298, 2.158589, 18.505047], [4.500021, 0.068379, 19.203569], [6.064822, -2.037872, 19.923847], [4.483388, 5.934645, 0.382274], [6.067741, 3.836947, 1.098119], [4.487291, 1.74092, 1.79349], [6.048089, -0.387678, 2.47117], [4.440931, 4.523628, 3.219467], [6.087416, 2.491093, 3.949299], [4.495595, 0.337946, 4.489056], [4.326184, -1.21696, 14.99781], [4.678572, 3.277242, 13.788393], [3.125645, 1.03354, 13.575798], [4.941259, -1.106925, 12.580511], [3.232081, 3.786301, 11.774171], [4.805555, 1.651229, 11.227299], [3.275286, -0.406156, 10.545393], [4.857836, 4.454493, 9.717993], [3.224407, 2.402704, 9.036964], [4.810425, 0.268647, 8.489801], [3.387779, 5.183116, 7.708828], [4.6807, 3.038846, 6.716917], [3.095703, 0.816974, 6.485986], [5.866155, 5.204768, 5.283695], [9.248476, 3.57213, 15.822145], [7.68804, 1.416642, 16.320661], [9.188557, -0.625413, 17.088551], [7.644849, 4.291008, 17.834535], [9.226671, 2.155978, 18.51289], [7.652172, 0.067675, 19.208503], [9.215641, -2.037237, 19.932329], [7.639203, 5.936894, 0.392758], [9.216741, 3.832652, 1.126577], [7.641402, 1.739921, 1.810243], [9.205428, -0.36732, 2.507261], [7.598575, 4.526512, 3.247412], [9.240024, 2.477664, 4.048536], [7.64813, 0.348365, 4.511393], [7.47864, -1.217036, 14.990073], [7.834149, 3.277327, 13.78309], [6.282358, 1.033869, 13.569158], [8.090407, -1.10831, 12.561515], [6.388618, 3.780085, 11.767432], [7.961912, 1.654397, 11.194338], [6.426326, -0.406953, 10.535605], [8.011955, 4.459553, 9.694956], [6.397913, 2.393968, 9.017055], [7.975113, 0.279068, 8.432392], [6.553304, 5.177945, 7.696464], [7.815056, 3.083883, 6.326714], [6.220514, 0.814244, 6.480614], [9.013624, 5.243294, 5.294959]]}, "relaxed_by_dft_angstrom": {"symbols": ["Mo", "Mo", "Mo", "Mo", "Mo", "Mo", "Mo", "Mo", "Mo", "Mo", "Mo", "Mo", "Mo", "Mo", "Mo", "Mo", "Mo", "Mo", "Mo", "Mo", "Mo", "Mo", "Mo", "Mo", "Mo", "Mo", "Ni", "Mo", "Mo", "Mo", "Mo", "Mo", "Mo", "Mo", "Mo", "Mo", "Mo", "Mo", "Mo", "Mo", "Mo", "Mo", "Mo", "Mo", "Mo", "Mo", "Mo", "Mo", "Mo", "Mo", "Mo", "Mo", "Mo", "Mo", "Mo", "Mo", "Mo", "Mo", "Mo", "Mo", "Mo", "Mo", "Mo", "Mo", "Mo", "Mo", "Mo", "Mo", "Mo", "Mo", "Mo", "Mo", "Mo", "Mo", "Mo", "Mo", "Mo", "Mo", "Mo", "Mo", "Mo", "Mo", "Mo", "Mo"], "cell": [[9.4533, 0.0, 0.0], [0.0, 7.046074, 0.0], [0.0, -3.053299, 20.233088]], "positions": [[2.952907, 3.554633, 15.828049], [1.388062, 1.399371, 16.318177], [2.888427, -0.63711, 17.090071], [1.343464, 4.273366, 17.841667], [2.925441, 2.141598, 18.5128], [1.34801, 0.049856, 19.211088], [2.91013, -2.05647, 19.928256], [1.335127, 5.916494, 0.403838], [2.911558, 3.814621, 1.103352], [1.334576, 1.707356, 1.823922], [2.898905, -0.40552, 2.48586], [1.303169, 4.490345, 3.257629], [2.909401, 2.444064, 3.949202], [1.342995, 0.292699, 4.587687], [1.186072, -1.24095, 14.991925], [1.535372, 3.270003, 13.784503], [9.422413, 1.040855, 13.526096], [1.730477, -1.074728, 12.555897], [9.530815, 3.813225, 11.746079], [1.644108, 1.687602, 11.192119], [9.552494, -0.357244, 10.491787], [1.691094, 4.487049, 9.695991], [9.519131, 2.432736, 8.920789], [1.649832, 0.327507, 8.437522], [0.228099, 5.26113, 7.686658], [1.517435, 3.089291, 6.595481], [9.407258, 0.953788, 6.49296], [2.770758, 5.184685, 5.275297], [6.109138, 3.555182, 15.828898], [4.540839, 1.400551, 16.318924], [6.044304, -0.638209, 17.087175], [4.496886, 4.275622, 17.837712], [6.077316, 2.140605, 18.512359], [4.500412, 0.050985, 19.2043], [6.064371, -2.057199, 19.926681], [4.486934, 5.9131, 0.391081], [6.065656, 3.81495, 1.102332], [4.488555, 1.715625, 1.793666], [6.059386, -0.404429, 2.483963], [4.459943, 4.488392, 3.226349], [6.086355, 2.452191, 3.948753], [4.498012, 0.297019, 4.49412], [4.349244, -1.246861, 14.996648], [4.694158, 3.266361, 13.790889], [3.119554, 1.032823, 13.558493], [4.901682, -1.083029, 12.572951], [3.227399, 3.827118, 11.787245], [4.804156, 1.683631, 11.227791], [3.253485, -0.369514, 10.543206], [4.84709, 4.483322, 9.72139], [3.215967, 2.445798, 9.040822], [4.792956, 0.305891, 8.503434], [3.360968, 5.226801, 7.715087], [4.681623, 3.119416, 6.7042], [3.100088, 0.89645, 6.485983], [5.917101, 5.185965, 5.261876], [9.256575, 3.556092, 15.828404], [7.693656, 1.398407, 16.322056], [9.192516, -0.639551, 17.090185], [7.649277, 4.274106, 17.842787], [9.226869, 2.138235, 18.520234], [7.65361, 0.048868, 19.214437], [9.215572, -2.05632, 19.934457], [7.643369, 5.916937, 0.405134], [9.216081, 3.810645, 1.134065], [7.641837, 1.711207, 1.821884], [9.212004, -0.387679, 2.524291], [7.616778, 4.494443, 3.254657], [9.237348, 2.431773, 4.050013], [7.658317, 0.315635, 4.56881], [7.498455, -1.24279, 14.987765], [7.851187, 3.263727, 13.784762], [6.277431, 1.035812, 13.549824], [8.047915, -1.083182, 12.541981], [6.386469, 3.819326, 11.775617], [7.959011, 1.684275, 11.177548], [6.413347, -0.370883, 10.522033], [8.000156, 4.484515, 9.677723], [6.388205, 2.430919, 9.014824], [7.960917, 0.315971, 8.388876], [6.523976, 5.22021, 7.683879], [7.802348, 3.065359, 6.35883], [6.17329, 0.865836, 6.491846], [9.063582, 5.233714, 5.289815]]}}, {"cell": "Σ5(210) tilt boundary with one Ni", "site": "interstitial, 10 neighbours at 2.39–2.91 Å and the next at 3.94", "energy_from_the_grain_eV": -1.661, "k_mesh": [4, 5, 2], "energy_eV": -423105.28889001237, "stress_GPa": [[-0.0847, -0.0925, 1.0229], [-0.0925, 1.8389, 0.9727], [1.0229, 0.9727, -2.1993]], "total_site_moment_bohr_magnetons": 0.0, "start_made_by": "relaxation in the learned potential PET-OMat", "start_angstrom": {"symbols": ["Mo", "Mo", "Mo", "Mo", "Mo", "Mo", "Mo", "Mo", "Mo", "Mo", "Mo", "Mo", "Mo", "Mo", "Mo", "Mo", "Mo", "Mo", "Mo", "Mo", "Mo", "Mo", "Mo", "Mo", "Mo", "Mo", "Mo", "Mo", "Mo", "Mo", "Mo", "Mo", "Mo", "Mo", "Mo", "Mo", "Mo", "Mo", "Mo", "Mo", "Mo", "Mo", "Mo", "Mo", "Mo", "Mo", "Mo", "Mo", "Mo", "Mo", "Mo", "Mo", "Mo", "Mo", "Mo", "Mo", "Mo", "Mo", "Mo", "Mo", "Mo", "Mo", "Mo", "Mo", "Mo", "Mo", "Mo", "Mo", "Mo", "Mo", "Mo", "Mo", "Mo", "Mo", "Mo", "Mo", "Mo", "Mo", "Mo", "Mo", "Mo", "Mo", "Mo", "Mo", "Ni"], "cell": [[9.4533, 0.0, 0.0], [0.0, 7.046074, 0.0], [0.0, -3.053299, 20.233088]], "positions": [[2.982711, 3.687983, 15.782715], [1.421392, 1.526124, 16.326099], [2.963142, -0.49389, 17.049381], [1.403618, 4.419312, 17.798973], [2.987715, 2.301176, 18.470267], [1.409924, 0.204999, 19.161652], [2.98576, -1.885569, 19.873857], [1.404977, 6.102184, 0.307066], [2.992543, 3.978942, 1.012648], [1.411953, 1.907907, 1.744862], [2.987038, -0.215572, 2.398266], [1.407207, 4.713973, 3.012796], [3.007239, 2.684947, 3.971107], [1.436689, 0.518952, 4.404506], [1.306871, -1.189936, 15.023173], [1.477804, 3.167804, 13.810727], [9.351329, 0.917296, 13.561816], [1.6071, -1.242649, 12.588865], [9.427132, 3.640011, 11.808162], [1.53156, 1.499862, 11.255366], [9.429978, -0.54965, 10.573251], [1.560351, 4.29299, 9.786218], [9.400257, 2.228495, 9.071837], [1.539541, 0.097246, 8.495328], [0.047543, 4.994133, 7.825078], [1.514373, 2.87572, 6.818694], [9.368889, 0.704714, 6.462856], [2.909995, 5.158141, 5.2325], [6.134381, 3.694219, 15.787872], [4.575533, 1.532577, 16.330868], [6.118189, -0.495542, 17.061482], [4.558543, 4.422415, 17.79256], [6.143776, 2.300821, 18.488296], [4.572377, 0.206468, 19.158844], [6.140113, -1.887077, 19.898052], [4.568468, 6.105667, 0.310495], [6.166318, 3.98546, 1.063335], [4.573084, 1.90897, 1.745036], [6.139079, -0.239258, 2.445021], [4.538919, 4.714446, 3.015896], [6.16076, 2.668742, 3.955073], [4.541897, 0.518925, 4.404376], [4.470939, -1.181283, 14.99575], [4.630745, 3.190328, 13.809064], [3.069019, 0.914789, 13.561477], [4.762609, -1.24671, 12.560968], [3.117512, 3.634532, 11.800697], [4.686719, 1.49486, 11.26954], [3.130071, -0.561608, 10.561609], [4.691644, 4.286889, 9.781418], [3.107853, 2.212177, 9.071983], [4.694701, 0.09748, 8.493161], [3.165681, 4.988258, 7.715009], [4.603481, 2.873909, 6.821107], [3.05885, 0.547001, 6.466875], [5.456837, 5.131874, 5.333948], [9.279843, 3.68282, 15.792082], [7.728842, 1.53101, 16.336631], [9.264255, -0.496575, 17.065408], [7.707442, 4.41352, 17.815056], [9.288169, 2.297044, 18.489169], [7.716827, 0.208948, 19.17812], [9.284298, -1.886088, 19.896498], [7.713865, 6.088582, 0.383784], [9.2695, 3.984072, 1.066282], [7.718148, 1.925518, 1.777596], [9.287102, -0.238009, 2.444033], [7.698778, 4.70465, 3.40266], [9.306863, 2.667364, 3.957114], [7.71709, 0.514957, 4.391331], [7.621919, -1.183417, 15.005285], [7.788818, 3.193501, 13.811467], [6.211304, 0.942084, 14.029885], [7.892547, -1.244703, 12.561579], [6.271764, 3.621231, 11.805389], [7.833553, 1.50255, 11.268517], [6.281716, -0.550739, 10.562005], [7.85401, 4.30041, 9.766745], [6.270046, 2.22579, 9.071387], [7.845813, 0.119841, 8.488228], [6.277985, 4.992732, 7.830966], [7.786454, 2.971923, 6.651879], [6.203353, 0.70536, 6.461233], [9.816408, 5.131822, 5.325297], [7.758807, -1.303379, 6.113147]]}, "relaxed_by_dft_angstrom": {"symbols": ["Mo", "Mo", "Mo", "Mo", "Mo", "Mo", "Mo", "Mo", "Mo", "Mo", "Mo", "Mo", "Mo", "Mo", "Mo", "Mo", "Mo", "Mo", "Mo", "Mo", "Mo", "Mo", "Mo", "Mo", "Mo", "Mo", "Mo", "Mo", "Mo", "Mo", "Mo", "Mo", "Mo", "Mo", "Mo", "Mo", "Mo", "Mo", "Mo", "Mo", "Mo", "Mo", "Mo", "Mo", "Mo", "Mo", "Mo", "Mo", "Mo", "Mo", "Mo", "Mo", "Mo", "Mo", "Mo", "Mo", "Mo", "Mo", "Mo", "Mo", "Mo", "Mo", "Mo", "Mo", "Mo", "Mo", "Mo", "Mo", "Mo", "Mo", "Mo", "Mo", "Mo", "Mo", "Mo", "Mo", "Mo", "Mo", "Mo", "Mo", "Mo", "Mo", "Mo", "Mo", "Ni"], "cell": [[9.4533, 0.0, 0.0], [0.0, 7.046074, 0.0], [0.0, -3.053299, 20.233088]], "positions": [[2.942531, 3.717451, 15.765125], [1.384897, 1.556184, 16.329646], [2.937284, -0.472681, 17.041684], [1.377751, 4.428691, 17.791053], [2.967518, 2.312114, 18.464795], [1.3959, 0.214473, 19.1653], [2.980927, -1.87755, 19.862834], [1.404115, 6.110189, 0.309948], [2.994214, 3.97943, 1.013175], [1.418559, 1.897083, 1.748745], [3.011028, -0.215833, 2.390158], [1.447745, 4.689638, 2.997476], [3.018479, 2.656419, 3.969347], [1.481586, 0.479538, 4.42125], [1.251801, -1.165775, 15.031256], [1.442673, 3.148214, 13.794437], [9.348244, 0.90659, 13.597165], [1.682876, -1.263111, 12.609443], [9.429159, 3.63182, 11.80077], [1.529915, 1.471354, 11.259027], [9.449049, -0.556444, 10.577955], [1.54449, 4.283698, 9.789422], [9.402761, 2.217371, 9.078264], [1.513908, 0.085291, 8.487528], [-0.028095, 5.008473, 7.825488], [1.526332, 2.909234, 6.81655], [9.371487, 0.749035, 6.459999], [3.025733, 5.174845, 5.188739], [6.101718, 3.736057, 15.767935], [4.542819, 1.571373, 16.328043], [6.09051, -0.472262, 17.062136], [4.531482, 4.429866, 17.7849], [6.12203, 2.318857, 18.480603], [4.560789, 0.21663, 19.163096], [6.133161, -1.884675, 19.891324], [4.562463, 6.112024, 0.314862], [6.161103, 3.983364, 1.053499], [4.577164, 1.900198, 1.747348], [6.162248, -0.242115, 2.441669], [4.582139, 4.688769, 3.01767], [6.175701, 2.665578, 3.950922], [4.582887, 0.492929, 4.41685], [4.408675, -1.164253, 15.01527], [4.596299, 3.184913, 13.794327], [3.065998, 0.904283, 13.583763], [4.835836, -1.263343, 12.600805], [3.119633, 3.61623, 11.782452], [4.680747, 1.467279, 11.273495], [3.141939, -0.572396, 10.566784], [4.67995, 4.277175, 9.795606], [3.105068, 2.203642, 9.072648], [4.675953, 0.08439, 8.4881], [3.110881, 5.001182, 7.710629], [4.626217, 2.909212, 6.827258], [3.069522, 0.616829, 6.469827], [5.573861, 5.144288, 5.309382], [9.243546, 3.713327, 15.772685], [7.689666, 1.563819, 16.336209], [9.233818, -0.474882, 17.063098], [7.68271, 4.419003, 17.812179], [9.266462, 2.313714, 18.482929], [7.703913, 0.214897, 19.181579], [9.28028, -1.884267, 19.890785], [7.712914, 6.089632, 0.380971], [9.272147, 3.981014, 1.059391], [7.722539, 1.915313, 1.781193], [9.312016, -0.241127, 2.441934], [7.739586, 4.687635, 3.358943], [9.322451, 2.657832, 3.949762], [7.758469, 0.490037, 4.423217], [7.576971, -1.176599, 15.038184], [7.759839, 3.15017, 13.798776], [6.195435, 0.932815, 14.059951], [7.962127, -1.258578, 12.575965], [6.27554, 3.601165, 11.80479], [7.837752, 1.478092, 11.257462], [6.292958, -0.565304, 10.579422], [7.840983, 4.289088, 9.760192], [6.262717, 2.20992, 9.087432], [7.818826, 0.102438, 8.478569], [6.210584, 4.998343, 7.843331], [7.801551, 2.95351, 6.729], [6.220328, 0.762707, 6.46213], [9.943161, 5.101216, 5.281149], [7.779297, -1.338902, 6.087635]]}}, {"cell": "Σ5(210) tilt boundary with one Ni", "site": "in place of one Mo, 0.3 Å from site 3, 12 neighbours at 2.46–3.30 Å and the next at 3.95", "energy_from_the_grain_eV": -1.203, "k_mesh": [4, 5, 2], "energy_eV": -418137.2930316738, "stress_GPa": [[2.8123, 0.0764, 0.3154], [0.0764, 3.6057, 0.2608], [0.3154, 0.2608, 0.9485]], "total_site_moment_bohr_magnetons": 0.0, "start_made_by": "relaxation in the learned potential PET-OMat", "start_angstrom": {"symbols": ["Mo", "Mo", "Mo", "Mo", "Mo", "Mo", "Mo", "Mo", "Mo", "Mo", "Mo", "Mo", "Mo", "Mo", "Mo", "Mo", "Mo", "Mo", "Mo", "Mo", "Mo", "Mo", "Mo", "Mo", "Mo", "Mo", "Mo", "Mo", "Mo", "Mo", "Mo", "Mo", "Mo", "Mo", "Mo", "Mo", "Mo", "Mo", "Mo", "Mo", "Mo", "Mo", "Mo", "Mo", "Mo", "Mo", "Mo", "Mo", "Mo", "Mo", "Mo", "Mo", "Mo", "Mo", "Mo", "Ni", "Mo", "Mo", "Mo", "Mo", "Mo", "Mo", "Mo", "Mo", "Mo", "Mo", "Mo", "Mo", "Mo", "Mo", "Mo", "Mo", "Mo", "Mo", "Mo", "Mo", "Mo", "Mo", "Mo", "Mo", "Mo", "Mo", "Mo", "Mo"], "cell": [[9.4533, 0.0, 0.0], [0.0, 7.046074, 0.0], [0.0, -3.053299, 20.233088]], "positions": [[2.991892, 3.581376, 15.819038], [1.433374, 1.430306, 16.321636], [2.976979, -0.611557, 17.091931], [1.414825, 4.297676, 17.83451], [2.997273, 2.169293, 18.506121], [1.422168, 0.077458, 19.203656], [2.995205, -2.026122, 19.922827], [1.417318, 5.947109, 0.387037], [2.991711, 3.846202, 1.094813], [1.421377, 1.748089, 1.798467], [2.991138, -0.373154, 2.475428], [1.400317, 4.540991, 3.237613], [3.007041, 2.507601, 3.950121], [1.414698, 0.313604, 4.498665], [1.338974, -1.218923, 15.025571], [1.480344, 3.284597, 13.793981], [9.358217, 1.030418, 13.577948], [1.581168, -1.107523, 12.587931], [9.407545, 3.779876, 11.779638], [1.525108, 1.651856, 11.23962], [9.416715, -0.402746, 10.556171], [1.542865, 4.450259, 9.752283], [9.402348, 2.397096, 9.028584], [1.536332, 0.280301, 8.504477], [0.051384, 5.167753, 7.74748], [1.48264, 3.090562, 6.230489], [9.363134, 0.795393, 6.484669], [2.99457, 5.203768, 5.289777], [6.141348, 3.581337, 15.818611], [4.585483, 1.429091, 16.324292], [6.126967, -0.613537, 17.092844], [4.566162, 4.299549, 17.835101], [6.148027, 2.171075, 18.508305], [4.574557, 0.0798, 19.207774], [6.143968, -2.025007, 19.93697], [4.569001, 5.948502, 0.38696], [6.148818, 3.852257, 1.107088], [4.578534, 1.757745, 1.806509], [6.141475, -0.375769, 2.490949], [4.553416, 4.537684, 3.217867], [6.160024, 2.558317, 3.997599], [4.56974, 0.350899, 4.489915], [4.487911, -1.219484, 15.017156], [4.635434, 3.282085, 13.789879], [3.060364, 1.030418, 13.577948], [4.739943, -1.107564, 12.571736], [3.11842, 3.779876, 11.779638], [4.679845, 1.650884, 11.219076], [3.122316, -0.402746, 10.556171], [4.705504, 4.448486, 9.688442], [3.101169, 2.397096, 9.028584], [4.689377, 0.247021, 8.478634], [3.110953, 5.167753, 7.74748], [4.642497, 3.010841, 6.692241], [3.050855, 0.795393, 6.484669], [6.065624, 5.244026, 5.163377], [9.290805, 3.581376, 15.819038], [7.734566, 1.429091, 16.324292], [9.276956, -0.611557, 17.091931], [7.716789, 4.299549, 17.835101], [9.298782, 2.169293, 18.506121], [7.72308, 0.0798, 19.207774], [9.292732, -2.026122, 19.922827], [7.718936, 5.948502, 0.38696], [9.305926, 3.846202, 1.094813], [7.717521, 1.757745, 1.806509], [9.291813, -0.373154, 2.475428], [7.700519, 4.537684, 3.217867], [9.313008, 2.507601, 3.950121], [7.712957, 0.350899, 4.489915], [7.643338, -1.219484, 15.017156], [7.778555, 3.282085, 13.789879], [6.20929, 1.025339, 13.559008], [7.875694, -1.107564, 12.571736], [6.262982, 3.774706, 11.76499], [7.823672, 1.650884, 11.219076], [6.269515, -0.422952, 10.517619], [7.833527, 4.448486, 9.688442], [6.251758, 2.389014, 9.01563], [7.836588, 0.247021, 8.478634], [6.307818, 5.143884, 7.597101], [7.776084, 3.010841, 6.692241], [6.206994, 0.723917, 6.471405], [9.136679, 5.203768, 5.289777]]}, "relaxed_by_dft_angstrom": {"symbols": ["Mo", "Mo", "Mo", "Mo", "Mo", "Mo", "Mo", "Mo", "Mo", "Mo", "Mo", "Mo", "Mo", "Mo", "Mo", "Mo", "Mo", "Mo", "Mo", "Mo", "Mo", "Mo", "Mo", "Mo", "Mo", "Mo", "Mo", "Mo", "Mo", "Mo", "Mo", "Mo", "Mo", "Mo", "Mo", "Mo", "Mo", "Mo", "Mo", "Mo", "Mo", "Mo", "Mo", "Mo", "Mo", "Mo", "Mo", "Mo", "Mo", "Mo", "Mo", "Mo", "Mo", "Mo", "Mo", "Ni", "Mo", "Mo", "Mo", "Mo", "Mo", "Mo", "Mo", "Mo", "Mo", "Mo", "Mo", "Mo", "Mo", "Mo", "Mo", "Mo", "Mo", "Mo", "Mo", "Mo", "Mo", "Mo", "Mo", "Mo", "Mo", "Mo", "Mo", "Mo"], "cell": [[9.4533, 0.0, 0.0], [0.0, 7.046074, 0.0], [0.0, -3.053299, 20.233088]], "positions": [[2.964502, 3.548692, 15.831335], [1.403685, 1.396112, 16.318431], [2.916358, -0.645556, 17.09599], [1.371869, 4.265438, 17.842938], [2.959644, 2.131649, 18.513273], [1.386903, 0.040197, 19.207356], [2.955179, -2.065273, 19.923821], [1.383003, 5.9106, 0.38843], [2.956032, 3.80409, 1.102153], [1.387509, 1.699668, 1.800544], [2.966368, -0.40937, 2.486505], [1.379549, 4.492953, 3.225596], [2.981516, 2.454566, 3.957609], [1.391155, 0.265352, 4.519391], [1.220717, -1.238124, 15.012434], [1.507313, 3.292524, 13.799052], [9.391089, 1.053191, 13.540687], [1.675307, -1.063134, 12.576046], [9.468356, 3.839109, 11.783359], [1.583745, 1.707219, 11.230589], [9.48078, -0.353652, 10.535942], [1.60541, 4.506774, 9.73927], [9.457128, 2.453083, 9.023482], [1.586483, 0.341204, 8.489096], [0.130052, 5.228635, 7.707154], [1.479703, 3.101594, 6.215389], [9.357053, 0.843503, 6.488031], [2.876868, 5.198644, 5.263352], [6.114967, 3.54756, 15.829298], [4.55404, 1.39407, 16.319941], [6.065096, -0.649144, 17.097615], [4.5219, 4.264332, 17.845051], [6.107718, 2.133194, 18.50763], [4.538628, 0.039898, 19.21163], [6.103839, -2.063536, 19.939747], [4.531895, 5.905466, 0.399539], [6.110163, 3.813307, 1.106217], [4.541928, 1.702806, 1.823776], [6.113692, -0.422015, 2.509003], [4.53081, 4.480161, 3.252391], [6.127026, 2.50849, 3.981635], [4.569428, 0.242117, 4.535869], [4.371969, -1.239937, 15.008902], [4.665839, 3.289065, 13.799124], [3.085466, 1.054638, 13.564568], [4.834663, -1.062449, 12.573105], [3.171582, 3.838864, 11.789833], [4.743394, 1.700699, 11.223062], [3.187993, -0.34522, 10.554584], [4.77294, 4.504813, 9.706646], [3.159086, 2.45852, 9.03296], [4.73595, 0.305881, 8.479681], [3.208434, 5.225262, 7.749497], [4.6655, 3.105276, 6.719168], [3.082932, 0.882929, 6.481071], [6.174459, 5.181, 5.138792], [9.265009, 3.548925, 15.8304], [7.705897, 1.393288, 16.319159], [9.217689, -0.645474, 17.091194], [7.671356, 4.267794, 17.840254], [9.259835, 2.131164, 18.507759], [7.685959, 0.043306, 19.206937], [9.254134, -2.062101, 19.918575], [7.681856, 5.910609, 0.386908], [9.265821, 3.806521, 1.093576], [7.680691, 1.712726, 1.806708], [9.264159, -0.403757, 2.477654], [7.687317, 4.488424, 3.200108], [9.286311, 2.458086, 3.947099], [7.693776, 0.288729, 4.502601], [7.521541, -1.239084, 15.002368], [7.812114, 3.291801, 13.795948], [6.240804, 1.049808, 13.550044], [7.97465, -1.061945, 12.56296], [6.323456, 3.832636, 11.773989], [7.888272, 1.703285, 11.21299], [6.33651, -0.366393, 10.521435], [7.894237, 4.497755, 9.678572], [6.302066, 2.455399, 9.027683], [7.870134, 0.292033, 8.475182], [6.34716, 5.220897, 7.596689], [7.807093, 3.091918, 6.704752], [6.208186, 0.887404, 6.468122], [9.120632, 5.184947, 5.260431]]}}], "run_times": ["r²SCAN equation of state in the DFT code (1 atoms): 13 s on 16 vCPUs (Intel Xeon).", "vibrations with the learned potential PET-OMat (128 atoms): 84 s on 16 vCPUs (AMD EPYC).", "search for sites, and vibrations, with the learned potential PET-OMat, 4 runs (84 to 128 atoms): 114 to 288 s each on 16 vCPUs (AMD EPYC).", "r²SCAN relaxation, 10 runs (84 to 128 atoms): 46 to 2,034 s each on 16 vCPUs (AMD EPYC, Intel Xeon).", "search for the boundary's structure with the learned potential PET-OMat, 3 runs (84 to 108 atoms): 34 to 50 s each on 16 vCPUs (AMD EPYC).", "r²SCAN relaxation, 3 runs (96 to 97 atoms): 144 to 767 s each on 60 vCPUs (AMD EPYC)."]}